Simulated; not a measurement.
{"material": "Os in Rh at 550 K", "family": "solutes at the grain boundaries of liners, plugs and other chip metals", "design": {"metal": "Rh", "solute": "Os", "kelvin": 550}, "subject": "A solute's segregation to high-angle grain boundaries of a metal", "method": "The DFT code: r²SCAN with PAW at 420 eV and Gaussian smearing of 0.2 eV, extrapolated to none, with spin where the host is Co, and a starting spin on solutes that may keep one. One solute lies in a crystal of 96 to 128 atoms, or at one of three high-angle boundaries in a periodic bicrystal of 80 to 112. The learned potential PET-OMat (or PET-MAD, for Ti, and for O and F in Co, Mo and W) picks up to four sites at each, and DFT relaxes them. The boundaries' widths, the harmonic vibrations and the thermal expansion come from such a potential. White and Coghlan's isotherm combines the sites. Each energy is corrected, from DFT's stress, for the strain that the cell would release if the grain could swell or the boundary widen. The boundary's stiffness is the potential's.", "check_against_measurements": {"summary": "No usable free energy of one solute was found measured in any of these metals, so the checks are on others. On fourteen pairs in Cu, Ni, Al, Pt and Nb, the change between two solutes was 0.28 eV off, against 0.46 for predicting no change, and on ten in Fe it was 0.55 against 0.35, mostly since P and S were 1.1 and 0.7 eV too strong, with nearly every large change in the right direction. The measured values were about 0.6 of ours, so the error grows with the strength. Four pairs in hcp metals were checked, which is too few for a verdict. Ca and Y in Mg (−0.37 and −0.25 eV) were near the −0.32 and −0.27 that we derived from single boundaries' profiles (Mouhib 2024, whose own value from the peak is about −0.16, and Robson 2016). Co and Cr in Zr were too strong by 1.2 and 0.5 eV, against tracer diffusion's −0.07 and 0 (Corvalán Moya 2007), and the cause is unchecked. In an as-grown Ru film, which needn't be at equilibrium, one impurity that segregates in our calculation wasn't enriched at the boundaries (Wang and co-workers). Nothing checks the deepest site or the added volume, and the clean boundaries' energies, which the reports print, failed a check against hot metals, by threefold in W and Mo.", "properties": {"free energy of segregation to the boundaries": {"bar": "unchecked", "least_change_taken_as_resolved": "0.7 eV"}}, "failed": {"a clean boundary's energy": "an error in a change of 0.60 in the logarithm, against a bar of 0.30 and 0.50 for predicting no change"}}, "limits": "Three ordered boundaries stand for a polycrystal's. The sites fill independently, so solutes neither attract nor repel one another, beyond their own images 5 to 10 Å away. Whether the solute would dissolve or precipitate isn't tested. A site is set aside if the boundary rebuilds around it and stays so without the solute. In the small cell one grain can slide about 1 Å towards a solute. Such sites are kept, and their number is rough. A solute with no preference comes out near −0.05 eV, since the sites that are counted can make several monolayers. The boundaries in Ti, hcp Co and Au include twins or other boundaries of low energy, since some that are more general rebuild in the potential. r²SCAN in the DFT code gives hcp Co a fault of −75 mJ/m², against a measured 27 (Korner 1983), and magnetises Pd, which is held nonmagnetic here. The causes are unchecked. A solute with spin starts from one state in each cell, and no lower one is sought. In test cells of non-magnetic metals, of which only Cu's had a grain boundary, other starts lowered none by more than 0.13 eV, except Co in Au (0.7 eV). At the twist boundaries of Ti and hcp Co, the k-mesh lacks some of the cell's symmetry along its long axis, which the DFT code may warn of. The effect wasn't measured.", "values": [{"property": "volume that one dissolved atom adds", "value": 0.198, "unit": "Å³"}, {"property": "free energy of segregation to the boundaries", "value": -0.122, "unit": "eV"}, {"property": "segregation energy at the deepest site that was calculated", "value": -0.116, "unit": "eV"}], "free_energy_of_segregation_eV_by_kelvin": {"400": -0.114, "500": -0.119, "600": -0.126, "700": -0.133, "800": -0.141, "900": -0.15}, "report": "Rh is fcc here, with a = 3.800 Å and a bulk modulus of 282 GPa.\nIn the grain, Os (in place of one Rh, 12 neighbours at 2.67 Å and the next at 3.81) changes the volume by +0.20 Å³, or +1% of one Rh atom's. The learned potential PET-OMat relaxed that cell, and r²SCAN's forces on it were too small to ask for a further step.\nThe energy to move one Os from the grain to each site, without vibrations, so that a negative one attracts it. The learned potential PET-OMat picked and first relaxed these sites, and r²SCAN in the DFT code relaxed them further wherever its forces asked for that. A site's number names a place in that clean boundary, and is the same for every solute in this metal. Its count can take in other sites that are nearly alike.\n  Σ5(210) tilt, clean 1.48 J/m² at 0 K:\n    -0.12 eV, counted as 12.4 sites/nm² (in place of one Rh, 0.1 Å from site 1, with like sites only 2.37 Å apart, 10 neighbours at 2.36–2.87 Å and the next at 3.63)\n    -0.05 eV, counted as 12.4 sites/nm² (in place of one Rh, 0.0 Å from site 4, 12 neighbours at 2.57–2.80 Å and the next at 3.74)\n    +0.04 eV, counted as 12.4 sites/nm² (in place of one Rh, 0.0 Å from site 5, 12 neighbours at 2.60–2.72 Å and the next at 3.76)\n  Σ9(221) tilt, clean 1.19 J/m² at 0 K:\n    -0.08 eV, counted as 9.2 sites/nm² (in place of one Rh, 0.0 Å from site 6, with like sites only 2.68 Å apart, 12 neighbours at 2.64–2.70 Å and the next at 3.79)\n    -0.08 eV, counted as 9.2 sites/nm² (in place of one Rh, 0.0 Å from site 1, with like sites only 2.69 Å apart, 10 neighbours at 2.45–2.67 Å and the next at 3.68)\n    +0.04 eV, counted as 9.2 sites/nm² (in place of one Rh, 0.0 Å from site 5, with like sites only 2.69 Å apart, 12 neighbours at 2.62–2.69 Å and the next at 3.75)\n  Σ5(100) twist, clean 1.22 J/m² at 0 K:\n    -0.11 eV, counted as 22.2 sites/nm² (in place of one Rh, 0.0 Å from site 3, with like sites only 2.67 Å apart, 12 neighbours at 2.60–2.74 Å and the next at 3.79)\n    +0.05 eV, counted as 2.8 sites/nm² (in place of one Rh, 0.0 Å from site 4, 12 neighbours at 2.66–2.67 Å and the next at 3.80)\n    +0.06 eV, counted as 22.2 sites/nm² (in place of one Rh, 0.1 Å from site 1, with like sites only 2.46 Å apart, 10 neighbours at 2.45–2.80 Å and the next at 3.51)\nTo the three boundaries together, at 550 K and a quarter of a monolayer, the free energy of segregation is -0.12 eV. It would be -0.11 without the vibrations and thermal expansion, which are the learned potential's, on the structures that it relaxed.", "cells": [{"cell": "clean grain", "k_mesh": [6, 6, 6], "energy_eV": -692849.3279165209, "stress_GPa": [[-0.2297, 0.0, -0.0], [0.0, -0.2297, 0.0], [-0.0, 0.0, -0.2297]], "total_site_moment_bohr_magnetons": 0.0, "start_made_by": "the ideal lattice", "start_angstrom": {"symbols": ["Rh", "Rh", "Rh", "Rh", "Rh", "Rh", "Rh", "Rh", "Rh", "Rh", "Rh", "Rh", "Rh", "Rh", "Rh", "Rh", "Rh", "Rh", "Rh", "Rh", "Rh", "Rh", "Rh", "Rh", "Rh", "Rh", "Rh", "Rh", "Rh", "Rh", "Rh", "Rh", "Rh", "Rh", "Rh", "Rh", "Rh", "Rh", "Rh", "Rh", "Rh", "Rh", "Rh", "Rh", "Rh", "Rh", "Rh", "Rh", "Rh", "Rh", "Rh", "Rh", "Rh", "Rh", "Rh", "Rh", "Rh", "Rh", "Rh", "Rh", "Rh", "Rh", "Rh", "Rh", "Rh", "Rh", "Rh", "Rh", "Rh", "Rh", "Rh", "Rh", "Rh", "Rh", "Rh", "Rh", "Rh", "Rh", "Rh", "Rh", "Rh", "Rh", "Rh", "Rh", "Rh", "Rh", "Rh", "Rh", "Rh", "Rh", "Rh", "Rh", "Rh", "Rh", "Rh", "Rh", "Rh", "Rh", "Rh", "Rh", "Rh", "Rh", "Rh", "Rh", "Rh", "Rh", "Rh", "Rh"], "cell": [[11.3991, 0.0, 0.0], [0.0, 11.3991, 0.0], [0.0, 0.0, 11.3991]], "positions": [[0.0, 0.0, 0.0], [0.0, 1.89985, 1.89985], [1.89985, 0.0, 1.89985], [1.89985, 1.89985, 0.0], [0.0, 0.0, 3.7997], [0.0, 1.89985, 5.69955], [1.89985, 0.0, 5.69955], [1.89985, 1.89985, 3.7997], [0.0, 0.0, 7.5994], [0.0, 1.89985, 9.49925], [1.89985, 0.0, 9.49925], [1.89985, 1.89985, 7.5994], [0.0, 3.7997, 0.0], [0.0, 5.69955, 1.89985], [1.89985, 3.7997, 1.89985], [1.89985, 5.69955, 0.0], [0.0, 3.7997, 3.7997], [0.0, 5.69955, 5.69955], [1.89985, 3.7997, 5.69955], [1.89985, 5.69955, 3.7997], [0.0, 3.7997, 7.5994], [0.0, 5.69955, 9.49925], [1.89985, 3.7997, 9.49925], [1.89985, 5.69955, 7.5994], [0.0, 7.5994, 0.0], [0.0, 9.49925, 1.89985], [1.89985, 7.5994, 1.89985], [1.89985, 9.49925, 0.0], [0.0, 7.5994, 3.7997], [0.0, 9.49925, 5.69955], [1.89985, 7.5994, 5.69955], [1.89985, 9.49925, 3.7997], [0.0, 7.5994, 7.5994], [0.0, 9.49925, 9.49925], [1.89985, 7.5994, 9.49925], [1.89985, 9.49925, 7.5994], [3.7997, 0.0, 0.0], [3.7997, 1.89985, 1.89985], [5.69955, 0.0, 1.89985], [5.69955, 1.89985, 0.0], [3.7997, 0.0, 3.7997], [3.7997, 1.89985, 5.69955], [5.69955, 0.0, 5.69955], [5.69955, 1.89985, 3.7997], [3.7997, 0.0, 7.5994], [3.7997, 1.89985, 9.49925], [5.69955, 0.0, 9.49925], [5.69955, 1.89985, 7.5994], [3.7997, 3.7997, 0.0], [3.7997, 5.69955, 1.89985], [5.69955, 3.7997, 1.89985], [5.69955, 5.69955, 0.0], [3.7997, 3.7997, 3.7997], [3.7997, 5.69955, 5.69955], [5.69955, 3.7997, 5.69955], [5.69955, 5.69955, 3.7997], [3.7997, 3.7997, 7.5994], [3.7997, 5.69955, 9.49925], [5.69955, 3.7997, 9.49925], [5.69955, 5.69955, 7.5994], [3.7997, 7.5994, 0.0], [3.7997, 9.49925, 1.89985], [5.69955, 7.5994, 1.89985], [5.69955, 9.49925, 0.0], [3.7997, 7.5994, 3.7997], [3.7997, 9.49925, 5.69955], [5.69955, 7.5994, 5.69955], [5.69955, 9.49925, 3.7997], [3.7997, 7.5994, 7.5994], [3.7997, 9.49925, 9.49925], [5.69955, 7.5994, 9.49925], [5.69955, 9.49925, 7.5994], [7.5994, 0.0, 0.0], [7.5994, 1.89985, 1.89985], [9.49925, 0.0, 1.89985], [9.49925, 1.89985, 0.0], [7.5994, 0.0, 3.7997], [7.5994, 1.89985, 5.69955], [9.49925, 0.0, 5.69955], [9.49925, 1.89985, 3.7997], [7.5994, 0.0, 7.5994], [7.5994, 1.89985, 9.49925], [9.49925, 0.0, 9.49925], [9.49925, 1.89985, 7.5994], [7.5994, 3.7997, 0.0], [7.5994, 5.69955, 1.89985], [9.49925, 3.7997, 1.89985], [9.49925, 5.69955, 0.0], [7.5994, 3.7997, 3.7997], [7.5994, 5.69955, 5.69955], [9.49925, 3.7997, 5.69955], [9.49925, 5.69955, 3.7997], [7.5994, 3.7997, 7.5994], [7.5994, 5.69955, 9.49925], [9.49925, 3.7997, 9.49925], [9.49925, 5.69955, 7.5994], [7.5994, 7.5994, 0.0], [7.5994, 9.49925, 1.89985], [9.49925, 7.5994, 1.89985], [9.49925, 9.49925, 0.0], [7.5994, 7.5994, 3.7997], [7.5994, 9.49925, 5.69955], [9.49925, 7.5994, 5.69955], [9.49925, 9.49925, 3.7997], [7.5994, 7.5994, 7.5994], [7.5994, 9.49925, 9.49925], [9.49925, 7.5994, 9.49925], [9.49925, 9.49925, 7.5994]]}, "relaxed_by_dft_angstrom": {"symbols": ["Rh", "Rh", "Rh", "Rh", "Rh", "Rh", "Rh", "Rh", "Rh", "Rh", "Rh", "Rh", "Rh", "Rh", "Rh", "Rh", "Rh", "Rh", "Rh", "Rh", "Rh", "Rh", "Rh", "Rh", "Rh", "Rh", "Rh", "Rh", "Rh", "Rh", "Rh", "Rh", "Rh", "Rh", "Rh", "Rh", "Rh", "Rh", "Rh", "Rh", "Rh", "Rh", "Rh", "Rh", "Rh", "Rh", "Rh", "Rh", "Rh", "Rh", "Rh", "Rh", "Rh", "Rh", "Rh", "Rh", "Rh", "Rh", "Rh", "Rh", "Rh", "Rh", "Rh", "Rh", "Rh", "Rh", "Rh", "Rh", "Rh", "Rh", "Rh", "Rh", "Rh", "Rh", "Rh", "Rh", "Rh", "Rh", "Rh", "Rh", "Rh", "Rh", "Rh", "Rh", "Rh", "Rh", "Rh", "Rh", "Rh", "Rh", "Rh", "Rh", "Rh", "Rh", "Rh", "Rh", "Rh", "Rh", "Rh", "Rh", "Rh", "Rh", "Rh", "Rh", "Rh", "Rh", "Rh", "Rh"], "cell": [[11.3991, 0.0, 0.0], [0.0, 11.3991, 0.0], [0.0, 0.0, 11.3991]], "positions": [[-0.0, -0.0, -0.0], [-0.0, 1.89985, 1.89985], [1.89985, -0.0, 1.89985], [1.89985, 1.89985, -0.0], [-0.0, -0.0, 3.7997], [-0.0, 1.89985, 5.69955], [1.89985, -0.0, 5.69955], [1.89985, 1.89985, 3.7997], [-0.0, -0.0, 7.5994], [-0.0, 1.89985, 9.49925], [1.89985, -0.0, 9.49925], [1.89985, 1.89985, 7.5994], [-0.0, 3.7997, -0.0], [-0.0, 5.69955, 1.89985], [1.89985, 3.7997, 1.89985], [1.89985, 5.69955, -0.0], [-0.0, 3.7997, 3.7997], [-0.0, 5.69955, 5.69955], [1.89985, 3.7997, 5.69955], [1.89985, 5.69955, 3.7997], [-0.0, 3.7997, 7.5994], [-0.0, 5.69955, 9.49925], [1.89985, 3.7997, 9.49925], [1.89985, 5.69955, 7.5994], [-0.0, 7.5994, -0.0], [-0.0, 9.49925, 1.89985], [1.89985, 7.5994, 1.89985], [1.89985, 9.49925, -0.0], [-0.0, 7.5994, 3.7997], [-0.0, 9.49925, 5.69955], [1.89985, 7.5994, 5.69955], [1.89985, 9.49925, 3.7997], [-0.0, 7.5994, 7.5994], [-0.0, 9.49925, 9.49925], [1.89985, 7.5994, 9.49925], [1.89985, 9.49925, 7.5994], [3.7997, -0.0, -0.0], [3.7997, 1.89985, 1.89985], [5.69955, -0.0, 1.89985], [5.69955, 1.89985, -0.0], [3.7997, -0.0, 3.7997], [3.7997, 1.89985, 5.69955], [5.69955, -0.0, 5.69955], [5.69955, 1.89985, 3.7997], [3.7997, -0.0, 7.5994], [3.7997, 1.89985, 9.49925], [5.69955, -0.0, 9.49925], [5.69955, 1.89985, 7.5994], [3.7997, 3.7997, -0.0], [3.7997, 5.69955, 1.89985], [5.69955, 3.7997, 1.89985], [5.69955, 5.69955, -0.0], [3.7997, 3.7997, 3.7997], [3.7997, 5.69955, 5.69955], [5.69955, 3.7997, 5.69955], [5.69955, 5.69955, 3.7997], [3.7997, 3.7997, 7.5994], [3.7997, 5.69955, 9.49925], [5.69955, 3.7997, 9.49925], [5.69955, 5.69955, 7.5994], [3.7997, 7.5994, -0.0], [3.7997, 9.49925, 1.89985], [5.69955, 7.5994, 1.89985], [5.69955, 9.49925, -0.0], [3.7997, 7.5994, 3.7997], [3.7997, 9.49925, 5.69955], [5.69955, 7.5994, 5.69955], [5.69955, 9.49925, 3.7997], [3.7997, 7.5994, 7.5994], [3.7997, 9.49925, 9.49925], [5.69955, 7.5994, 9.49925], [5.69955, 9.49925, 7.5994], [7.5994, -0.0, -0.0], [7.5994, 1.89985, 1.89985], [9.49925, -0.0, 1.89985], [9.49925, 1.89985, -0.0], [7.5994, -0.0, 3.7997], [7.5994, 1.89985, 5.69955], [9.49925, -0.0, 5.69955], [9.49925, 1.89985, 3.7997], [7.5994, -0.0, 7.5994], [7.5994, 1.89985, 9.49925], [9.49925, -0.0, 9.49925], [9.49925, 1.89985, 7.5994], [7.5994, 3.7997, -0.0], [7.5994, 5.69955, 1.89985], [9.49925, 3.7997, 1.89985], [9.49925, 5.69955, -0.0], [7.5994, 3.7997, 3.7997], [7.5994, 5.69955, 5.69955], [9.49925, 3.7997, 5.69955], [9.49925, 5.69955, 3.7997], [7.5994, 3.7997, 7.5994], [7.5994, 5.69955, 9.49925], [9.49925, 3.7997, 9.49925], [9.49925, 5.69955, 7.5994], [7.5994, 7.5994, -0.0], [7.5994, 9.49925, 1.89985], [9.49925, 7.5994, 1.89985], [9.49925, 9.49925, -0.0], [7.5994, 7.5994, 3.7997], [7.5994, 9.49925, 5.69955], [9.49925, 7.5994, 5.69955], [9.49925, 9.49925, 3.7997], [7.5994, 7.5994, 7.5994], [7.5994, 9.49925, 9.49925], [9.49925, 7.5994, 9.49925], [9.49925, 9.49925, 7.5994]]}}, {"cell": "grain with one Os", "site": "in place of one Rh, 12 neighbours at 2.67 Å and the next at 3.81", "energy_from_the_grain_eV": 0.0, "k_mesh": [6, 6, 6], "energy_eV": -697831.6311991491, "stress_GPa": [[-0.2675, -0.0, -0.0], [-0.0, -0.2675, -0.0], [-0.0, -0.0, -0.2675]], "total_site_moment_bohr_magnetons": 0.0, "start_made_by": "relaxation in the learned potential PET-OMat", "start_angstrom": {"symbols": ["Os", "Rh", "Rh", "Rh", "Rh", "Rh", "Rh", "Rh", "Rh", "Rh", "Rh", "Rh", "Rh", "Rh", "Rh", "Rh", "Rh", "Rh", "Rh", "Rh", "Rh", "Rh", "Rh", "Rh", "Rh", "Rh", "Rh", "Rh", "Rh", "Rh", "Rh", "Rh", "Rh", "Rh", "Rh", "Rh", "Rh", "Rh", "Rh", "Rh", "Rh", "Rh", "Rh", "Rh", "Rh", "Rh", "Rh", "Rh", "Rh", "Rh", "Rh", "Rh", "Rh", "Rh", "Rh", "Rh", "Rh", "Rh", "Rh", "Rh", "Rh", "Rh", "Rh", "Rh", "Rh", "Rh", "Rh", "Rh", "Rh", "Rh", "Rh", "Rh", "Rh", "Rh", "Rh", "Rh", "Rh", "Rh", "Rh", "Rh", "Rh", "Rh", "Rh", "Rh", "Rh", "Rh", "Rh", "Rh", "Rh", "Rh", "Rh", "Rh", "Rh", "Rh", "Rh", "Rh", "Rh", "Rh", "Rh", "Rh", "Rh", "Rh", "Rh", "Rh", "Rh", "Rh", "Rh", "Rh"], "cell": [[11.3991, 0.0, 0.0], [0.0, 11.3991, 0.0], [0.0, 0.0, 11.3991]], "positions": [[0.001142, 0.002503, 0.005775], [0.001142, 1.890546, 1.893817], [1.889184, 0.002503, 1.893817], [1.889184, 1.890546, 0.005775], [0.001142, 0.002503, 3.813504], [0.001142, 1.903087, 5.705325], [1.901725, 0.002503, 5.705325], [1.900294, 1.901656, 3.803571], [0.001142, 0.002503, 7.597146], [0.001142, 1.890546, 9.516833], [1.889184, 0.002503, 9.516833], [1.900294, 1.901656, 7.607079], [0.001142, 3.810232, 0.005775], [0.001142, 5.702053, 1.906359], [1.900294, 3.800299, 1.904927], [1.901725, 5.702053, 0.005775], [0.001142, 3.81018, 3.813452], [0.001142, 5.702053, 5.705325], [1.902557, 3.801172, 5.705325], [1.902557, 5.702053, 3.804444], [0.001142, 3.81018, 7.597198], [0.001142, 5.702053, 9.504292], [1.900294, 3.800299, 9.505723], [1.902557, 5.702053, 7.606206], [0.001142, 7.593874, 0.005775], [0.001142, 9.513561, 1.893817], [1.900294, 7.603807, 1.904927], [1.889184, 9.513561, 0.005775], [0.001142, 7.593926, 3.813452], [0.001142, 9.50102, 5.705325], [1.902557, 7.602934, 5.705325], [1.900294, 9.502451, 3.803571], [0.001142, 7.593926, 7.597198], [0.001142, 9.513561, 9.516833], [1.900294, 7.603807, 9.505723], [1.900294, 9.502451, 7.607079], [3.80887, 0.002503, 0.005775], [3.798937, 1.901656, 1.904927], [5.700692, 0.002503, 1.906359], [5.700692, 1.903087, 0.005775], [3.808819, 0.002503, 3.813452], [3.799811, 1.903919, 5.705325], [5.700692, 0.002503, 5.705325], [5.700692, 1.903919, 3.804444], [3.808819, 0.002503, 7.597198], [3.798937, 1.901656, 9.505723], [5.700692, 0.002503, 9.504292], [5.700692, 1.903919, 7.606206], [3.808819, 3.81018, 0.005775], [3.799811, 5.702053, 1.907191], [5.700692, 3.801172, 1.907191], [5.700692, 5.702053, 0.005775], [3.799953, 3.801315, 3.804587], [3.8012, 5.702053, 5.705325], [5.700692, 3.802562, 5.705325], [5.700692, 5.702053, 3.805834], [3.799953, 3.801315, 7.606063], [3.799811, 5.702053, 9.503459], [5.700692, 3.801172, 9.503459], [5.700692, 5.702053, 7.604816], [3.808819, 7.593926, 0.005775], [3.798937, 9.502451, 1.904927], [5.700692, 7.602934, 1.907191], [5.700692, 9.50102, 0.005775], [3.799953, 7.602791, 3.804587], [3.799811, 9.500187, 5.705325], [5.700692, 7.601544, 5.705325], [5.700692, 9.500187, 3.804444], [3.799953, 7.602791, 7.606063], [3.798937, 9.502451, 9.505723], [5.700692, 7.602934, 9.503459], [5.700692, 9.500187, 7.606206], [7.592513, 0.002503, 0.005775], [7.602446, 1.901656, 1.904927], [9.512199, 0.002503, 1.893817], [9.512199, 1.890546, 0.005775], [7.592564, 0.002503, 3.813452], [7.601573, 1.903919, 5.705325], [9.499658, 0.002503, 5.705325], [9.501089, 1.901656, 3.803571], [7.592564, 0.002503, 7.597198], [7.602446, 1.901656, 9.505723], [9.512199, 0.002503, 9.516833], [9.501089, 1.901656, 7.607079], [7.592564, 3.81018, 0.005775], [7.601573, 5.702053, 1.907191], [9.501089, 3.800299, 1.904927], [9.499658, 5.702053, 0.005775], [7.60143, 3.801315, 3.804587], [7.600183, 5.702053, 5.705325], [9.498826, 3.801172, 5.705325], [9.498826, 5.702053, 3.804444], [7.60143, 3.801315, 7.606063], [7.601573, 5.702053, 9.503459], [9.501089, 3.800299, 9.505723], [9.498826, 5.702053, 7.606206], [7.592564, 7.593926, 0.005775], [7.602446, 9.502451, 1.904927], [9.501089, 7.603807, 1.904927], [9.512199, 9.513561, 0.005775], [7.60143, 7.602791, 3.804587], [7.601573, 9.500187, 5.705325], [9.498826, 7.602934, 5.705325], [9.501089, 9.502451, 3.803571], [7.60143, 7.602791, 7.606063], [7.602446, 9.502451, 9.505723], [9.501089, 7.603807, 9.505723], [9.501089, 9.502451, 7.607079]]}, "relaxed_by_dft_angstrom": {"symbols": ["Os", "Rh", "Rh", "Rh", "Rh", "Rh", "Rh", "Rh", "Rh", "Rh", "Rh", "Rh", "Rh", "Rh", "Rh", "Rh", "Rh", "Rh", "Rh", "Rh", "Rh", "Rh", "Rh", "Rh", "Rh", "Rh", "Rh", "Rh", "Rh", "Rh", "Rh", "Rh", "Rh", "Rh", "Rh", "Rh", "Rh", "Rh", "Rh", "Rh", "Rh", "Rh", "Rh", "Rh", "Rh", "Rh", "Rh", "Rh", "Rh", "Rh", "Rh", "Rh", "Rh", "Rh", "Rh", "Rh", "Rh", "Rh", "Rh", "Rh", "Rh", "Rh", "Rh", "Rh", "Rh", "Rh", "Rh", "Rh", "Rh", "Rh", "Rh", "Rh", "Rh", "Rh", "Rh", "Rh", "Rh", "Rh", "Rh", "Rh", "Rh", "Rh", "Rh", "Rh", "Rh", "Rh", "Rh", "Rh", "Rh", "Rh", "Rh", "Rh", "Rh", "Rh", "Rh", "Rh", "Rh", "Rh", "Rh", "Rh", "Rh", "Rh", "Rh", "Rh", "Rh", "Rh", "Rh", "Rh"], "cell": [[11.3991, 0.0, 0.0], [0.0, 11.3991, 0.0], [0.0, 0.0, 11.3991]], "positions": [[0.001142, 0.002503, 0.005775], [0.001142, 1.890545, 1.893817], [1.889184, 0.002503, 1.893817], [1.889184, 1.890545, 0.005775], [0.001142, 0.002503, 3.813504], [0.001142, 1.903087, 5.705325], [1.901725, 0.002503, 5.705325], [1.900294, 1.901655, 3.803571], [0.001142, 0.002503, 7.597146], [0.001142, 1.890545, 9.516833], [1.889184, 0.002503, 9.516833], [1.900294, 1.901655, 7.607079], [0.001142, 3.810232, 0.005775], [0.001142, 5.702053, 1.906359], [1.900294, 3.800299, 1.904927], [1.901725, 5.702053, 0.005775], [0.001142, 3.81018, 3.813452], [0.001142, 5.702053, 5.705325], [1.902558, 3.801172, 5.705325], [1.902558, 5.702053, 3.804444], [0.001142, 3.81018, 7.597198], [0.001142, 5.702053, 9.504292], [1.900294, 3.800299, 9.505723], [1.902558, 5.702053, 7.606206], [0.001142, 7.593874, 0.005775], [0.001142, 9.513561, 1.893817], [1.900294, 7.603807, 1.904927], [1.889184, 9.513561, 0.005775], [0.001142, 7.593926, 3.813452], [0.001142, 9.50102, 5.705325], [1.902558, 7.602934, 5.705325], [1.900294, 9.502451, 3.803571], [0.001142, 7.593926, 7.597198], [0.001142, 9.513561, 9.516833], [1.900294, 7.603807, 9.505723], [1.900294, 9.502451, 7.607079], [3.808871, 0.002503, 0.005775], [3.798938, 1.901655, 1.904927], [5.700692, 0.002503, 1.906359], [5.700692, 1.903087, 0.005775], [3.808819, 0.002503, 3.813452], [3.799811, 1.903919, 5.705325], [5.700692, 0.002503, 5.705325], [5.700692, 1.903919, 3.804444], [3.808819, 0.002503, 7.597198], [3.798938, 1.901655, 9.505723], [5.700692, 0.002503, 9.504292], [5.700692, 1.903919, 7.606206], [3.808819, 3.81018, 0.005775], [3.799811, 5.702053, 1.907191], [5.700692, 3.801172, 1.907191], [5.700692, 5.702053, 0.005775], [3.799954, 3.801315, 3.804587], [3.801201, 5.702053, 5.705325], [5.700692, 3.802562, 5.705325], [5.700692, 5.702053, 3.805834], [3.799954, 3.801315, 7.606063], [3.799811, 5.702053, 9.503459], [5.700692, 3.801172, 9.503459], [5.700692, 5.702053, 7.604816], [3.808819, 7.593926, 0.005775], [3.798938, 9.502451, 1.904927], [5.700692, 7.602934, 1.907191], [5.700692, 9.50102, 0.005775], [3.799954, 7.602791, 3.804587], [3.799811, 9.500187, 5.705325], [5.700692, 7.601544, 5.705325], [5.700692, 9.500187, 3.804444], [3.799954, 7.602791, 7.606063], [3.798938, 9.502451, 9.505723], [5.700692, 7.602934, 9.503459], [5.700692, 9.500187, 7.606206], [7.592513, 0.002503, 0.005775], [7.602446, 1.901655, 1.904927], [9.512199, 0.002503, 1.893817], [9.512199, 1.890545, 0.005775], [7.592565, 0.002503, 3.813452], [7.601573, 1.903919, 5.705325], [9.499658, 0.002503, 5.705325], [9.501089, 1.901655, 3.803571], [7.592565, 0.002503, 7.597198], [7.602446, 1.901655, 9.505723], [9.512199, 0.002503, 9.516833], [9.501089, 1.901655, 7.607079], [7.592565, 3.81018, 0.005775], [7.601573, 5.702053, 1.907191], [9.501089, 3.800299, 1.904927], [9.499658, 5.702053, 0.005775], [7.60143, 3.801315, 3.804587], [7.600183, 5.702053, 5.705325], [9.498826, 3.801172, 5.705325], [9.498826, 5.702053, 3.804444], [7.60143, 3.801315, 7.606063], [7.601573, 5.702053, 9.503459], [9.501089, 3.800299, 9.505723], [9.498826, 5.702053, 7.606206], [7.592565, 7.593926, 0.005775], [7.602446, 9.502451, 1.904927], [9.501089, 7.603807, 1.904927], [9.512199, 9.513561, 0.005775], [7.60143, 7.602791, 3.804587], [7.601573, 9.500187, 5.705325], [9.498826, 7.602934, 5.705325], [9.501089, 9.502451, 3.803571], [7.60143, 7.602791, 7.606063], [7.602446, 9.502451, 9.505723], [9.501089, 7.603807, 9.505723], [9.501089, 9.502451, 7.607079]]}}, {"cell": "clean Σ5(210) tilt boundary", "k_mesh": [4, 4, 2], "energy_eV": -564531.9694971903, "stress_GPa": [[2.7026, -0.0021, 0.0071], [-0.0021, 3.1722, 0.1587], [0.0071, 0.1587, -0.5658]], "total_site_moment_bohr_magnetons": 0.0, "start_made_by": "relaxation in the learned potential PET-OMat", "start_angstrom": {"symbols": ["Rh", "Rh", "Rh", "Rh", "Rh", "Rh", "Rh", "Rh", "Rh", "Rh", "Rh", "Rh", "Rh", "Rh", "Rh", "Rh", "Rh", "Rh", "Rh", "Rh", "Rh", "Rh", "Rh", "Rh", "Rh", "Rh", "Rh", "Rh", "Rh", "Rh", "Rh", "Rh", "Rh", "Rh", "Rh", "Rh", "Rh", "Rh", "Rh", "Rh", "Rh", "Rh", "Rh", "Rh", "Rh", "Rh", "Rh", "Rh", "Rh", "Rh", "Rh", "Rh", "Rh", "Rh", "Rh", "Rh", "Rh", "Rh", "Rh", "Rh", "Rh", "Rh", "Rh", "Rh", "Rh", "Rh", "Rh", "Rh", "Rh", "Rh", "Rh", "Rh", "Rh", "Rh", "Rh", "Rh", "Rh", "Rh", "Rh", "Rh", "Rh", "Rh", "Rh", "Rh", "Rh", "Rh", "Rh", "Rh"], "cell": [[7.5994, 0.0, 0.0], [0.0, 8.496387, -0.0], [1.89985, 0.849639, 19.427952]], "positions": [[7.596911, 0.836506, 15.005157], [1.896369, 2.531126, 16.192965], [7.596736, 4.255372, 16.850908], [7.596202, 1.684321, 17.705224], [1.896916, 3.423591, 18.623136], [9.496201, 0.852896, 19.439225], [1.896686, 1.680757, 0.827361], [3.796801, 3.420027, 1.745274], [3.796267, 0.848975, 2.59959], [1.897233, 2.573221, 3.257532], [1.896242, 8.516035, 4.44534], [1.897138, 2.530826, 13.818688], [3.796963, 4.25387, 13.189652], [7.596602, 1.695828, 12.287103], [1.897002, 3.428411, 11.379844], [1.896753, 0.853775, 10.612865], [7.596351, 2.552174, 9.725249], [1.896849, 4.250572, 8.837632], [1.896601, 1.675936, 8.070653], [3.7964, 3.408519, 7.163394], [7.59604, 0.850477, 6.260846], [1.896464, 2.573521, 5.631809], [1.897361, 5.0847, 15.005157], [3.796219, 6.77932, 16.192965], [1.897186, 8.503566, 16.850908], [1.896652, 5.932514, 17.705224], [3.796766, 7.671784, 18.623136], [3.796651, 5.10109, 19.439225], [3.796536, 5.928951, 0.827361], [5.696651, 7.668221, 1.745274], [5.696117, 5.097169, 2.59959], [3.797083, 6.821415, 3.257532], [3.796092, 4.267841, 4.44534], [3.796988, 6.77902, 13.818688], [5.696813, 8.502064, 13.189652], [1.897052, 5.944022, 12.287103], [3.796852, 7.676605, 11.379844], [3.796603, 5.101969, 10.612865], [1.896801, 6.800368, 9.725249], [3.796699, 8.498766, 8.837632], [3.796451, 5.92413, 8.070653], [5.69625, 7.656713, 7.163394], [1.89649, 5.098671, 6.260846], [3.796314, 6.821715, 5.631809], [3.797211, 0.836506, 15.005157], [5.696069, 2.531126, 16.192965], [3.797036, 4.255372, 16.850908], [3.796502, 1.684321, 17.705224], [5.696616, 3.423591, 18.623136], [5.696501, 0.852896, 19.439225], [5.696386, 1.680757, 0.827361], [7.596501, 3.420027, 1.745274], [7.595967, 0.848975, 2.59959], [5.696933, 2.573221, 3.257532], [5.695942, 8.516035, 4.44534], [5.696838, 2.530826, 13.818688], [7.596663, 4.25387, 13.189652], [3.796902, 1.695828, 12.287103], [5.696702, 3.428411, 11.379844], [5.696453, 0.853775, 10.612865], [3.796651, 2.552174, 9.725249], [5.696549, 4.250572, 8.837632], [5.696301, 1.675936, 8.070653], [7.5961, 3.408519, 7.163394], [3.79634, 0.850477, 6.260846], [5.696164, 2.573521, 5.631809], [5.697061, 5.0847, 15.005157], [7.595919, 6.77932, 16.192965], [5.696886, 8.503566, 16.850908], [5.696352, 5.932514, 17.705224], [7.596466, 7.671784, 18.623136], [7.596351, 5.10109, 19.439225], [7.596236, 5.928951, 0.827361], [1.896951, 7.668221, 1.745274], [1.896417, 5.097169, 2.59959], [7.596783, 6.821415, 3.257532], [7.595792, 4.267841, 4.44534], [7.596688, 6.77902, 13.818688], [1.897113, 8.502064, 13.189652], [5.696752, 5.944022, 12.287103], [7.596552, 7.676605, 11.379844], [7.596303, 5.101969, 10.612865], [5.696501, 6.800368, 9.725249], [7.596399, 8.498766, 8.837632], [7.596151, 5.92413, 8.070653], [1.89655, 7.656713, 7.163394], [5.69619, 5.098671, 6.260846], [7.596014, 6.821715, 5.631809]]}, "relaxed_by_dft_angstrom": {"symbols": ["Rh", "Rh", "Rh", "Rh", "Rh", "Rh", "Rh", "Rh", "Rh", "Rh", "Rh", "Rh", "Rh", "Rh", "Rh", "Rh", "Rh", "Rh", "Rh", "Rh", "Rh", "Rh", "Rh", "Rh", "Rh", "Rh", "Rh", "Rh", "Rh", "Rh", "Rh", "Rh", "Rh", "Rh", "Rh", "Rh", "Rh", "Rh", "Rh", "Rh", "Rh", "Rh", "Rh", "Rh", "Rh", "Rh", "Rh", "Rh", "Rh", "Rh", "Rh", "Rh", "Rh", "Rh", "Rh", "Rh", "Rh", "Rh", "Rh", "Rh", "Rh", "Rh", "Rh", "Rh", "Rh", "Rh", "Rh", "Rh", "Rh", "Rh", "Rh", "Rh", "Rh", "Rh", "Rh", "Rh", "Rh", "Rh", "Rh", "Rh", "Rh", "Rh", "Rh", "Rh", "Rh", "Rh", "Rh", "Rh"], "cell": [[7.5994, 0.0, 0.0], [0.0, 8.496387, 0.0], [1.89985, 0.849639, 19.427952]], "positions": [[7.595962, 0.841296, 15.005958], [1.896758, 2.525566, 16.189626], [7.596158, 4.248913, 16.848943], [7.596286, 1.689015, 17.716174], [1.896842, 3.413995, 18.619415], [9.496201, 0.852897, 19.439225], [1.896761, 1.690352, 0.831082], [3.796716, 3.415333, 1.734323], [3.796845, 0.855435, 2.601555], [1.896845, 2.578782, 3.260871], [1.89719, 8.511245, 4.444539], [1.896626, 2.529513, 13.820144], [3.796508, 4.249525, 13.188499], [7.596105, 1.703137, 12.272318], [1.896562, 3.425291, 11.381947], [1.896592, 0.853884, 10.609467], [7.596351, 2.552174, 9.725249], [1.89701, 4.250464, 8.84103], [1.89704, 1.679057, 8.068551], [3.796898, 3.40121, 7.178179], [7.596494, 0.854823, 6.261998], [1.896976, 2.574835, 5.630353], [1.896412, 5.08949, 15.005958], [3.796608, 6.773759, 16.189626], [1.896608, 8.497106, 16.848943], [1.896736, 5.937208, 17.716174], [3.796692, 7.662189, 18.619415], [3.796651, 5.10109, 19.439225], [3.796611, 5.938546, 0.831082], [5.696566, 7.663527, 1.734323], [5.696695, 5.103628, 2.601555], [3.796695, 6.826975, 3.260871], [3.79704, 4.263051, 4.444539], [3.796476, 6.777706, 13.820144], [5.696358, 8.497718, 13.188499], [1.896555, 5.951331, 12.272318], [3.796412, 7.673484, 11.381947], [3.796442, 5.102077, 10.609467], [1.896801, 6.800367, 9.725249], [3.79686, 8.498657, 8.84103], [3.79689, 5.92725, 8.068551], [5.696748, 7.649404, 7.178179], [1.896944, 5.103017, 6.261998], [3.796826, 6.823028, 5.630353], [3.796262, 0.841296, 15.005958], [5.696458, 2.525566, 16.189626], [3.796458, 4.248913, 16.848943], [3.796586, 1.689015, 17.716174], [5.696542, 3.413995, 18.619415], [5.696501, 0.852897, 19.439225], [5.696461, 1.690352, 0.831082], [7.596416, 3.415333, 1.734323], [7.596545, 0.855435, 2.601555], [5.696545, 2.578782, 3.260871], [5.69689, 8.511245, 4.444539], [5.696326, 2.529513, 13.820144], [7.596208, 4.249525, 13.188499], [3.796405, 1.703137, 12.272318], [5.696262, 3.425291, 11.381947], [5.696292, 0.853884, 10.609467], [3.796651, 2.552174, 9.725249], [5.69671, 4.250464, 8.84103], [5.69674, 1.679057, 8.068551], [7.596598, 3.40121, 7.178179], [3.796794, 0.854823, 6.261998], [5.696676, 2.574835, 5.630353], [5.696112, 5.08949, 15.005958], [7.596308, 6.773759, 16.189626], [5.696308, 8.497106, 16.848943], [5.696436, 5.937208, 17.716174], [7.596392, 7.662189, 18.619415], [7.596351, 5.10109, 19.439225], [7.596311, 5.938546, 0.831082], [1.896866, 7.663527, 1.734323], [1.896995, 5.103628, 2.601555], [7.596395, 6.826975, 3.260871], [7.59674, 4.263051, 4.444539], [7.596176, 6.777706, 13.820144], [1.896658, 8.497718, 13.188499], [5.696255, 5.951331, 12.272318], [7.596112, 7.673484, 11.381947], [7.596142, 5.102077, 10.609467], [5.696501, 6.800367, 9.725249], [7.59656, 8.498657, 8.84103], [7.59659, 5.92725, 8.068551], [1.897048, 7.649404, 7.178179], [5.696644, 5.103017, 6.261998], [7.596526, 6.823028, 5.630353]]}}, {"cell": "Σ5(210) tilt boundary with one Os", "site": "in place of one Rh, 0.1 Å from site 1, with like sites only 2.37 Å apart, 10 neighbours at 2.36–2.87 Å and the next at 3.63", "energy_from_the_grain_eV": -0.116, "k_mesh": [4, 4, 2], "energy_eV": -569514.388426214, "stress_GPa": [[2.5711, -0.0029, 0.0048], [-0.0029, 3.0557, 0.3076], [0.0048, 0.3076, -0.5737]], "total_site_moment_bohr_magnetons": 0.0, "start_made_by": "relaxation in the learned potential PET-OMat", "start_angstrom": {"symbols": ["Rh", "Rh", "Rh", "Rh", "Rh", "Rh", "Rh", "Rh", "Rh", "Rh", "Rh", "Rh", "Rh", "Rh", "Rh", "Rh", "Rh", "Rh", "Rh", "Rh", "Rh", "Rh", "Rh", "Rh", "Rh", "Rh", "Rh", "Rh", "Rh", "Rh", "Rh", "Rh", "Rh", "Rh", "Rh", "Rh", "Rh", "Rh", "Rh", "Rh", "Rh", "Rh", "Rh", "Rh", "Rh", "Rh", "Rh", "Rh", "Rh", "Rh", "Rh", "Rh", "Rh", "Rh", "Rh", "Rh", "Rh", "Rh", "Rh", "Rh", "Rh", "Rh", "Rh", "Rh", "Rh", "Rh", "Rh", "Rh", "Rh", "Rh", "Rh", "Rh", "Rh", "Rh", "Rh", "Os", "Rh", "Rh", "Rh", "Rh", "Rh", "Rh", "Rh", "Rh", "Rh", "Rh", "Rh", "Rh"], "cell": [[7.5994, 0.0, 0.0], [0.0, 8.496387, 0.0], [1.89985, 0.849639, 19.427952]], "positions": [[7.596674, 0.847537, 15.005027], [1.898177, 2.55664, 16.194682], [7.595768, 4.280162, 16.853611], [7.59974, 1.719483, 17.721492], [1.89834, 3.45034, 18.625977], [9.497714, 0.892459, 19.432662], [1.896902, 1.720478, 0.836909], [3.798411, 3.432566, 1.732917], [3.798367, 0.886495, 2.593139], [1.895778, 2.616959, 3.261561], [1.894815, 8.515015, 4.421594], [1.895127, 2.506596, 13.823686], [3.795898, 4.231018, 13.196393], [7.595414, 1.682432, 12.276987], [1.895474, 3.402521, 11.388736], [1.895923, 0.830336, 10.615857], [7.594912, 2.528674, 9.729399], [1.895956, 4.226578, 8.847574], [1.894595, 1.655015, 8.073627], [3.796063, 3.379182, 7.183773], [7.595336, 0.839561, 6.279105], [1.898446, 2.54932, 5.633107], [1.89518, 5.091144, 15.004754], [3.800267, 6.809783, 16.192471], [1.898078, 8.523322, 16.858048], [1.898266, 5.964196, 17.711049], [3.800274, 7.692369, 18.628274], [3.799047, 5.13629, 19.444776], [3.797845, 5.971649, 0.846617], [5.712319, 7.685413, 1.763472], [5.722623, 5.149756, 2.638441], [3.797741, 6.859583, 3.276927], [3.796926, 4.262384, 4.436965], [3.795053, 6.752099, 13.824692], [5.695435, 8.479483, 13.196477], [1.896368, 5.930848, 12.278442], [3.794871, 7.651208, 11.392191], [3.795133, 5.078669, 10.616604], [1.895033, 6.777425, 9.731811], [3.795592, 8.476549, 8.853317], [3.795548, 5.904145, 8.077717], [5.692895, 7.625977, 7.18983], [1.898595, 5.085091, 6.274334], [3.795652, 6.798129, 5.639663], [3.794271, 0.847606, 15.005672], [5.697946, 2.559579, 16.190944], [3.799748, 4.280215, 16.853532], [3.796245, 1.719594, 17.721421], [5.697941, 3.44801, 18.625097], [5.698221, 0.893212, 19.420946], [5.699131, 1.720568, 0.837001], [7.598074, 3.449823, 1.729194], [7.597331, 0.870985, 2.627723], [5.700338, 2.616989, 3.261694], [5.698615, 8.515318, 4.421103], [5.695233, 2.504942, 13.822463], [7.594698, 4.232042, 13.190245], [3.795273, 1.683204, 12.277301], [5.694425, 3.402796, 11.388981], [5.694306, 0.830394, 10.616092], [3.795037, 2.529946, 9.730895], [5.695227, 4.226554, 8.847608], [5.696483, 1.655135, 8.073848], [7.595777, 3.382057, 7.179926], [3.795721, 0.836021, 6.279597], [5.692586, 2.549343, 5.633298], [5.695995, 5.094152, 15.007199], [7.595716, 6.809514, 16.192085], [5.697826, 8.52715, 16.853162], [5.698086, 5.970913, 17.727726], [7.595393, 7.692068, 18.628031], [7.597084, 5.136314, 19.444796], [7.597534, 5.975242, 0.853609], [1.884554, 7.686091, 1.763357], [1.873899, 5.149665, 2.638403], [7.598347, 6.878756, 3.256218], [7.596526, 4.264838, 4.435867], [7.594976, 6.752611, 13.824044], [1.89547, 8.480007, 13.19601], [5.694602, 5.931616, 12.277854], [7.594746, 7.651617, 11.390182], [7.594798, 5.078394, 10.618547], [5.695245, 6.777507, 9.731608], [7.595197, 8.47358, 8.847268], [7.595273, 5.9, 8.083027], [1.899058, 7.625855, 7.189831], [5.693047, 5.085141, 6.274093], [7.594858, 6.797209, 5.614766]]}, "relaxed_by_dft_angstrom": {"symbols": ["Rh", "Rh", "Rh", "Rh", "Rh", "Rh", "Rh", "Rh", "Rh", "Rh", "Rh", "Rh", "Rh", "Rh", "Rh", "Rh", "Rh", "Rh", "Rh", "Rh", "Rh", "Rh", "Rh", "Rh", "Rh", "Rh", "Rh", "Rh", "Rh", "Rh", "Rh", "Rh", "Rh", "Rh", "Rh", "Rh", "Rh", "Rh", "Rh", "Rh", "Rh", "Rh", "Rh", "Rh", "Rh", "Rh", "Rh", "Rh", "Rh", "Rh", "Rh", "Rh", "Rh", "Rh", "Rh", "Rh", "Rh", "Rh", "Rh", "Rh", "Rh", "Rh", "Rh", "Rh", "Rh", "Rh", "Rh", "Rh", "Rh", "Rh", "Rh", "Rh", "Rh", "Rh", "Rh", "Os", "Rh", "Rh", "Rh", "Rh", "Rh", "Rh", "Rh", "Rh", "Rh", "Rh", "Rh", "Rh"], "cell": [[7.5994, 0.0, 0.0], [0.0, 8.496387, 0.0], [1.89985, 0.849639, 19.427952]], "positions": [[7.597495, 0.848265, 15.002828], [1.897516, 2.562668, 16.194347], [7.595187, 4.284155, 16.855323], [7.601154, 1.722932, 17.720473], [1.897644, 3.457117, 18.625662], [9.496968, 0.896702, 19.433996], [1.896618, 1.726757, 0.836428], [3.797451, 3.443597, 1.74147], [3.797445, 0.890152, 2.594147], [1.895661, 2.625721, 3.261706], [1.888045, 8.50625, 4.42072], [1.895784, 2.502779, 13.823772], [3.796369, 4.227702, 13.197166], [7.594977, 1.678521, 12.278803], [1.896108, 3.397415, 11.389109], [1.896587, 0.825081, 10.617215], [7.595751, 2.524291, 9.727618], [1.896616, 4.220191, 8.84687], [1.895431, 1.647603, 8.076073], [3.79613, 3.373391, 7.184022], [7.595824, 0.832116, 6.280679], [1.900653, 2.539789, 5.632704], [1.896047, 5.092341, 15.004084], [3.800136, 6.814719, 16.193172], [1.897061, 8.526086, 16.856656], [1.897487, 5.970119, 17.712655], [3.79917, 7.697694, 18.628403], [3.798698, 5.14143, 19.447005], [3.797251, 5.978208, 0.846142], [5.711256, 7.69433, 1.762556], [5.724456, 5.156669, 2.641637], [3.797781, 6.869935, 3.276156], [3.797023, 4.269691, 4.435926], [3.795288, 6.749028, 13.825427], [5.695749, 8.476629, 13.196824], [1.896459, 5.926783, 12.281541], [3.7956, 7.646372, 11.391712], [3.795722, 5.07418, 10.618883], [1.895853, 6.773511, 9.730668], [3.796053, 8.469116, 8.851711], [3.796038, 5.896502, 8.080295], [5.692732, 7.622157, 7.182747], [1.897148, 5.077974, 6.271733], [3.796062, 6.7837, 5.638085], [3.794798, 0.849041, 15.004845], [5.697464, 2.564784, 16.192826], [3.798818, 4.284571, 16.855071], [3.793012, 1.723043, 17.720332], [5.697144, 3.454116, 18.62732], [5.697109, 0.898552, 19.422904], [5.697986, 1.72693, 0.836362], [7.597109, 3.456882, 1.731439], [7.597132, 0.880997, 2.633234], [5.699418, 2.62568, 3.261753], [5.706216, 8.506232, 4.420076], [5.695426, 2.50133, 13.823941], [7.59532, 4.229139, 13.191965], [3.796361, 1.678983, 12.28002], [5.695403, 3.398293, 11.389277], [5.69496, 0.825239, 10.617063], [3.795845, 2.525643, 9.731099], [5.695637, 4.220036, 8.847097], [5.696825, 1.647604, 8.075917], [7.595862, 3.378929, 7.176176], [3.796313, 0.829777, 6.274186], [5.691333, 2.540021, 5.63268], [5.696361, 5.094591, 15.004123], [7.594522, 6.813395, 16.192961], [5.69736, 8.531918, 16.854821], [5.697025, 5.973835, 17.727049], [7.595204, 7.697639, 18.628067], [7.595648, 5.141329, 19.446862], [7.596963, 5.978883, 0.858299], [1.883504, 7.694243, 1.763316], [1.870424, 5.15678, 2.641916], [7.596857, 6.901927, 3.246813], [7.596825, 4.285699, 4.429289], [7.595642, 6.750273, 13.824843], [1.896124, 8.476833, 13.19631], [5.6951, 5.927822, 12.281219], [7.595639, 7.646888, 11.389615], [7.595506, 5.073439, 10.620859], [5.696093, 6.773559, 9.730196], [7.59578, 8.465568, 8.845354], [7.595912, 5.891844, 8.085614], [1.899617, 7.622316, 7.182484], [5.695371, 5.078227, 6.271286], [7.595976, 6.784249, 5.604925]]}}, {"cell": "Σ5(210) tilt boundary with one Os", "site": "in place of one Rh, 0.0 Å from site 4, 12 neighbours at 2.57–2.80 Å and the next at 3.74", "energy_from_the_grain_eV": -0.045, "k_mesh": [4, 4, 2], "energy_eV": -569514.3181875771, "stress_GPa": [[2.6567, -0.003, 0.0045], [-0.003, 3.0191, 0.0758], [0.0045, 0.0758, -0.5452]], "total_site_moment_bohr_magnetons": 0.0, "start_made_by": "relaxation in the learned potential PET-OMat", "start_angstrom": {"symbols": ["Rh", "Rh", "Rh", "Rh", "Rh", "Rh", "Rh", "Rh", "Rh", "Rh", "Rh", "Rh", "Rh", "Rh", "Rh", "Rh", "Rh", "Rh", "Rh", "Rh", "Rh", "Rh", "Rh", "Rh", "Rh", "Rh", "Rh", "Rh", "Rh", "Rh", "Rh", "Rh", "Rh", "Rh", "Rh", "Os", "Rh", "Rh", "Rh", "Rh", "Rh", "Rh", "Rh", "Rh", "Rh", "Rh", "Rh", "Rh", "Rh", "Rh", "Rh", "Rh", "Rh", "Rh", "Rh", "Rh", "Rh", "Rh", "Rh", "Rh", "Rh", "Rh", "Rh", "Rh", "Rh", "Rh", "Rh", "Rh", "Rh", "Rh", "Rh", "Rh", "Rh", "Rh", "Rh", "Rh", "Rh", "Rh", "Rh", "Rh", "Rh", "Rh", "Rh", "Rh", "Rh", "Rh", "Rh", "Rh"], "cell": [[7.5994, 0.0, 0.0], [0.0, 8.496387, 0.0], [1.89985, 0.849639, 19.427952]], "positions": [[7.596982, 0.837168, 15.004704], [1.898481, 2.550285, 16.1926], [7.601135, 4.274333, 16.850344], [7.596513, 1.71503, 17.72144], [1.898393, 3.439967, 18.623653], [9.497919, 0.879463, 19.444525], [1.898356, 1.716241, 0.837123], [3.798302, 3.440352, 1.742338], [3.798651, 0.879468, 2.608391], [1.898201, 2.604982, 3.265194], [1.896649, 8.518293, 4.446147], [1.895458, 2.52116, 13.829048], [3.785179, 4.243224, 13.179022], [7.601088, 1.685989, 12.277487], [1.89487, 3.43047, 11.396717], [1.895028, 0.833494, 10.608378], [7.597433, 2.536874, 9.732493], [1.895513, 4.228733, 8.844506], [1.895601, 1.659903, 8.075565], [3.796156, 3.386305, 7.183839], [7.594335, 0.840498, 6.270317], [1.895472, 2.559256, 5.636104], [1.896256, 5.112325, 14.98883], [3.799516, 6.804774, 16.201715], [1.898171, 8.521359, 16.856432], [1.898389, 5.964407, 17.725884], [3.798564, 7.689207, 18.630291], [3.79814, 5.126845, 19.443353], [3.798102, 5.962974, 0.839037], [5.698233, 7.688672, 1.742644], [5.698464, 5.127139, 2.608659], [3.798121, 6.854096, 3.265337], [3.79556, 4.267785, 4.446636], [3.801286, 6.758446, 13.82682], [5.695195, 8.484829, 13.174458], [1.895653, 5.933683, 12.302557], [3.778602, 7.645415, 11.395175], [3.791299, 5.089535, 10.622683], [1.894972, 6.768937, 9.752511], [3.793331, 8.479768, 8.851094], [3.794434, 5.911567, 8.076792], [5.695796, 7.632209, 7.18824], [1.895743, 5.091899, 6.272203], [3.797698, 6.804586, 5.634638], [3.794281, 0.83699, 15.005029], [5.698047, 2.561504, 16.189895], [3.794548, 4.274254, 16.850075], [3.799817, 1.714955, 17.721617], [5.698136, 3.439235, 18.626304], [5.698229, 0.879554, 19.444913], [5.697982, 1.715977, 0.837336], [7.598268, 3.43945, 1.740554], [7.59796, 0.879627, 2.607829], [5.698385, 2.6056, 3.264282], [5.696381, 8.516355, 4.448115], [5.694911, 2.486394, 13.824948], [7.605059, 4.243147, 13.178968], [3.789413, 1.686141, 12.277329], [5.694617, 3.407756, 11.394413], [5.694857, 0.846123, 10.610889], [3.792291, 2.53711, 9.732439], [5.695342, 4.227441, 8.838198], [5.695358, 1.659816, 8.075344], [7.595429, 3.386462, 7.183778], [3.796612, 0.840621, 6.270219], [5.695285, 2.556964, 5.633289], [5.695353, 5.091732, 15.000377], [7.596781, 6.805065, 16.201632], [5.697903, 8.523558, 16.856326], [5.698202, 5.960197, 17.723986], [7.5975, 7.689254, 18.630208], [7.598348, 5.126783, 19.443502], [7.597891, 5.963921, 0.840265], [1.898595, 7.689343, 1.743045], [1.898489, 5.126837, 2.608618], [7.598193, 6.854574, 3.265296], [7.597262, 4.267553, 4.447232], [7.588665, 6.757924, 13.827102], [1.894975, 8.472803, 13.190745], [5.695551, 5.933704, 12.279182], [7.610676, 7.645083, 11.395454], [7.59834, 5.089373, 10.622629], [5.694682, 6.783481, 9.735612], [7.597203, 8.479629, 8.851143], [7.596062, 5.911666, 8.076922], [1.896106, 7.637818, 7.173775], [5.695365, 5.089264, 6.267652], [7.592819, 6.804466, 5.634612]]}, "relaxed_by_dft_angstrom": {"symbols": ["Rh", "Rh", "Rh", "Rh", "Rh", "Rh", "Rh", "Rh", "Rh", "Rh", "Rh", "Rh", "Rh", "Rh", "Rh", "Rh", "Rh", "Rh", "Rh", "Rh", "Rh", "Rh", "Rh", "Rh", "Rh", "Rh", "Rh", "Rh", "Rh", "Rh", "Rh", "Rh", "Rh", "Rh", "Rh", "Os", "Rh", "Rh", "Rh", "Rh", "Rh", "Rh", "Rh", "Rh", "Rh", "Rh", "Rh", "Rh", "Rh", "Rh", "Rh", "Rh", "Rh", "Rh", "Rh", "Rh", "Rh", "Rh", "Rh", "Rh", "Rh", "Rh", "Rh", "Rh", "Rh", "Rh", "Rh", "Rh", "Rh", "Rh", "Rh", "Rh", "Rh", "Rh", "Rh", "Rh", "Rh", "Rh", "Rh", "Rh", "Rh", "Rh", "Rh", "Rh", "Rh", "Rh", "Rh", "Rh"], "cell": [[7.5994, 0.0, 0.0], [0.0, 8.496387, 0.0], [1.89985, 0.849639, 19.427952]], "positions": [[7.598082, 0.836967, 15.003294], [1.897736, 2.559846, 16.191319], [7.599389, 4.276109, 16.852439], [7.597464, 1.716058, 17.71903], [1.897596, 3.444373, 18.625341], [9.49707, 0.881328, 19.444831], [1.897654, 1.718468, 0.835899], [3.797791, 3.443001, 1.742257], [3.797352, 0.880683, 2.608473], [1.897634, 2.606555, 3.264439], [1.896832, 8.519499, 4.447803], [1.895554, 2.513122, 13.828493], [3.784169, 4.243739, 13.1806], [7.600761, 1.683497, 12.280066], [1.89568, 3.425247, 11.398199], [1.895734, 0.835652, 10.607347], [7.598199, 2.536181, 9.731391], [1.896145, 4.226299, 8.844532], [1.896234, 1.655937, 8.075869], [3.795573, 3.386033, 7.181039], [7.594368, 0.837195, 6.268612], [1.896162, 2.556345, 5.635351], [1.896215, 5.115622, 14.985346], [3.801681, 6.805998, 16.203062], [1.897587, 8.524371, 16.856343], [1.897442, 5.964677, 17.722518], [3.798052, 7.693624, 18.629867], [3.79704, 5.129405, 19.444067], [3.797076, 5.965083, 0.839278], [5.697134, 7.691681, 1.744177], [5.697134, 5.128311, 2.608761], [3.797597, 6.856891, 3.266239], [3.795289, 4.269745, 4.446043], [3.7956, 6.757857, 13.825637], [5.695575, 8.483611, 13.177293], [1.895851, 5.934108, 12.307711], [3.780758, 7.641906, 11.392524], [3.788151, 5.087924, 10.62781], [1.896018, 6.765087, 9.755637], [3.793188, 8.47645, 8.849273], [3.796063, 5.908024, 8.079004], [5.696077, 7.633675, 7.185218], [1.89642, 5.08828, 6.269725], [3.798043, 6.801545, 5.635354], [3.794238, 0.83685, 15.003282], [5.697617, 2.562355, 16.190469], [3.79484, 4.27631, 16.852793], [3.797059, 1.716167, 17.718952], [5.697477, 3.44258, 18.625586], [5.697365, 0.881833, 19.443389], [5.697203, 1.717994, 0.836656], [7.597014, 3.443215, 1.742942], [7.597457, 0.880396, 2.607336], [5.697654, 2.607997, 3.264902], [5.697278, 8.517488, 4.444621], [5.695278, 2.489015, 13.824592], [7.607236, 4.24391, 13.180785], [3.790117, 1.683427, 12.280048], [5.695557, 3.403852, 11.392552], [5.695409, 0.842983, 10.615953], [3.79317, 2.536044, 9.731561], [5.695858, 4.223045, 8.835646], [5.695819, 1.65756, 8.078662], [7.596305, 3.386224, 7.180908], [3.797591, 0.837325, 6.268453], [5.695762, 2.553719, 5.633208], [5.696107, 5.096413, 14.997984], [7.593505, 6.805828, 16.203152], [5.697024, 8.525853, 16.857892], [5.697388, 5.961353, 17.72421], [7.596675, 7.693654, 18.629828], [7.597633, 5.12924, 19.444572], [7.5974, 5.965774, 0.837981], [1.897949, 7.692485, 1.7445], [1.898041, 5.12791, 2.6089], [7.597542, 6.856466, 3.265387], [7.598673, 4.269968, 4.445925], [7.594898, 6.758127, 13.825643], [1.896011, 8.467749, 13.18882], [5.695494, 5.92974, 12.281968], [7.610403, 7.641871, 11.392565], [7.602825, 5.08794, 10.627606], [5.695613, 6.783376, 9.734635], [7.598502, 8.476449, 8.849428], [7.595804, 5.908136, 8.07898], [1.896108, 7.635115, 7.174361], [5.69585, 5.086378, 6.266895], [7.593489, 6.801329, 5.634965]]}}, {"cell": "Σ5(210) tilt boundary with one Os", "site": "in place of one Rh, 0.0 Å from site 5, 12 neighbours at 2.60–2.72 Å and the next at 3.76", "energy_from_the_grain_eV": 0.036, "k_mesh": [4, 4, 2], "energy_eV": -569514.2370438643, "stress_GPa": [[2.5826, -0.0025, 0.0076], [-0.0025, 3.0635, 0.0136], [0.0076, 0.0136, -0.5548]], "total_site_moment_bohr_magnetons": 0.0, "start_made_by": "relaxation in the learned potential PET-OMat", "start_angstrom": {"symbols": ["Rh", "Rh", "Rh", "Rh", "Rh", "Rh", "Rh", "Rh", "Rh", "Rh", "Rh", "Rh", "Rh", "Rh", "Rh", "Rh", "Rh", "Rh", "Rh", "Rh", "Rh", "Rh", "Rh", "Rh", "Rh", "Rh", "Rh", "Rh", "Rh", "Rh", "Rh", "Rh", "Rh", "Rh", "Rh", "Rh", "Os", "Rh", "Rh", "Rh", "Rh", "Rh", "Rh", "Rh", "Rh", "Rh", "Rh", "Rh", "Rh", "Rh", "Rh", "Rh", "Rh", "Rh", "Rh", "Rh", "Rh", "Rh", "Rh", "Rh", "Rh", "Rh", "Rh", "Rh", "Rh", "Rh", "Rh", "Rh", "Rh", "Rh", "Rh", "Rh", "Rh", "Rh", "Rh", "Rh", "Rh", "Rh", "Rh", "Rh", "Rh", "Rh", "Rh", "Rh", "Rh", "Rh", "Rh", "Rh"], "cell": [[7.5994, 0.0, 0.0], [0.0, 8.496387, 0.0], [1.89985, 0.849639, 19.427952]], "positions": [[7.595714, 0.86151, 15.025859], [1.898257, 2.568504, 16.191357], [7.597327, 4.285357, 16.855981], [7.597642, 1.726322, 17.72439], [1.898698, 3.451378, 18.627366], [9.496636, 0.890583, 19.445902], [1.898075, 1.7267, 0.839151], [3.798139, 3.449626, 1.742298], [3.798161, 0.888754, 2.608769], [1.8978, 2.617614, 3.264651], [1.895734, 8.516305, 4.446748], [1.899296, 2.492958, 13.821734], [3.79583, 4.224153, 13.203383], [7.595364, 1.679931, 12.272869], [1.896817, 3.395829, 11.390375], [1.906607, 0.812423, 10.619253], [7.595086, 2.545042, 9.72287], [1.898881, 4.226259, 8.849737], [1.895272, 1.654145, 8.076007], [3.796187, 3.375088, 7.18392], [7.595498, 0.834143, 6.273309], [1.894638, 2.546052, 5.632876], [1.896591, 5.100094, 15.002665], [3.797821, 6.830331, 16.199825], [1.898502, 8.533861, 16.860239], [1.897027, 5.973838, 17.722631], [3.797879, 7.700856, 18.634475], [3.798088, 5.138299, 19.442979], [3.798669, 5.973695, 0.839098], [5.697923, 7.6981, 1.743023], [5.697222, 5.136455, 2.608983], [3.797608, 6.86474, 3.265542], [3.796344, 4.271597, 4.449732], [3.795578, 6.718457, 13.826082], [5.686742, 8.469939, 13.175413], [1.902183, 5.93578, 12.270008], [3.795339, 7.646002, 11.392982], [3.795219, 5.089269, 10.624474], [1.906252, 6.780263, 9.7421], [3.795586, 8.463892, 8.865432], [3.795661, 5.897814, 8.070754], [5.696594, 7.627487, 7.185383], [1.897298, 5.083689, 6.267235], [3.795667, 6.800641, 5.635036], [3.795338, 0.846467, 15.002645], [5.697285, 2.568698, 16.191209], [3.797562, 4.28681, 16.852834], [3.797945, 1.727447, 17.725012], [5.697043, 3.451444, 18.627327], [5.698738, 0.890679, 19.445892], [5.697577, 1.726337, 0.839027], [7.597806, 3.449952, 1.74174], [7.597856, 0.888203, 2.609104], [5.698056, 2.617437, 3.264885], [5.697374, 8.516479, 4.446661], [5.6917, 2.492852, 13.821897], [7.595483, 4.211819, 13.207456], [3.795541, 1.656074, 12.271756], [5.693392, 3.395808, 11.39043], [5.68425, 0.812655, 10.619154], [3.7952, 2.524639, 9.723911], [5.692619, 4.226395, 8.849661], [5.696104, 1.654231, 8.076067], [7.595931, 3.378277, 7.183559], [3.795776, 0.838646, 6.257146], [5.696636, 2.546251, 5.633127], [5.694851, 5.101173, 15.003099], [7.597461, 6.819935, 16.190127], [5.696802, 8.533945, 16.860445], [5.698788, 5.97397, 17.722853], [7.597532, 7.698739, 18.628065], [7.597642, 5.137766, 19.443892], [7.59664, 5.973525, 0.838453], [1.898289, 7.698008, 1.741698], [1.89911, 5.136499, 2.608809], [7.597955, 6.86363, 3.263881], [7.596455, 4.270685, 4.443923], [7.595147, 6.743189, 13.822175], [1.904499, 8.469967, 13.175767], [5.689222, 5.935729, 12.269831], [7.595061, 7.646105, 11.392887], [7.595002, 5.076069, 10.614766], [5.684226, 6.780362, 9.742183], [7.595345, 8.47223, 8.852029], [7.595348, 5.894227, 8.062907], [1.895671, 7.627461, 7.185437], [5.694299, 5.083726, 6.267146], [7.595402, 6.799143, 5.633279]]}, "relaxed_by_dft_angstrom": {"symbols": ["Rh", "Rh", "Rh", "Rh", "Rh", "Rh", "Rh", "Rh", "Rh", "Rh", "Rh", "Rh", "Rh", "Rh", "Rh", "Rh", "Rh", "Rh", "Rh", "Rh", "Rh", "Rh", "Rh", "Rh", "Rh", "Rh", "Rh", "Rh", "Rh", "Rh", "Rh", "Rh", "Rh", "Rh", "Rh", "Rh", "Os", "Rh", "Rh", "Rh", "Rh", "Rh", "Rh", "Rh", "Rh", "Rh", "Rh", "Rh", "Rh", "Rh", "Rh", "Rh", "Rh", "Rh", "Rh", "Rh", "Rh", "Rh", "Rh", "Rh", "Rh", "Rh", "Rh", "Rh", "Rh", "Rh", "Rh", "Rh", "Rh", "Rh", "Rh", "Rh", "Rh", "Rh", "Rh", "Rh", "Rh", "Rh", "Rh", "Rh", "Rh", "Rh", "Rh", "Rh", "Rh", "Rh", "Rh", "Rh"], "cell": [[7.5994, 0.0, 0.0], [0.0, 8.496387, 0.0], [1.89985, 0.849639, 19.427952]], "positions": [[7.595894, 0.864053, 15.030165], [1.895361, 2.572583, 16.192025], [7.596968, 4.289284, 16.854926], [7.596779, 1.728309, 17.724442], [1.898347, 3.457189, 18.6264], [9.496632, 0.894104, 19.446337], [1.89781, 1.730047, 0.837866], [3.79724, 3.454411, 1.744619], [3.797396, 0.891432, 2.61164], [1.897067, 2.621312, 3.265096], [1.89531, 8.518209, 4.445125], [1.899232, 2.490529, 13.822535], [3.795983, 4.216587, 13.204061], [7.59557, 1.676991, 12.276342], [1.898004, 3.392719, 11.389085], [1.908728, 0.810161, 10.622866], [7.595715, 2.541234, 9.720748], [1.899617, 4.223717, 8.849766], [1.897102, 1.648029, 8.078458], [3.796221, 3.37376, 7.180883], [7.595709, 0.831061, 6.273436], [1.895675, 2.540706, 5.632992], [1.896818, 5.10078, 15.000626], [3.79726, 6.841301, 16.197703], [1.896116, 8.536467, 16.861867], [1.897849, 5.977736, 17.719393], [3.797459, 7.705925, 18.635602], [3.797439, 5.141294, 19.442531], [3.798031, 5.976553, 0.837778], [5.696902, 7.703208, 1.744116], [5.696916, 5.138879, 2.608739], [3.797425, 6.86755, 3.265776], [3.796836, 4.2752, 4.448599], [3.795848, 6.712617, 13.824381], [5.686159, 8.465306, 13.171912], [1.902965, 5.932653, 12.272786], [3.795901, 7.644851, 11.398424], [3.795727, 5.086977, 10.626543], [1.908265, 6.776814, 9.742034], [3.796108, 8.456753, 8.872172], [3.796245, 5.891353, 8.067525], [5.696665, 7.626374, 7.185081], [1.897484, 5.079369, 6.26635], [3.79605, 6.797833, 5.634967], [3.796362, 0.849013, 15.004035], [5.699307, 2.573103, 16.192212], [3.796848, 4.291081, 16.850329], [3.797191, 1.730316, 17.72131], [5.696203, 3.457289, 18.62639], [5.697363, 0.894044, 19.447074], [5.696751, 1.730009, 0.838078], [7.59721, 3.454917, 1.742895], [7.597148, 0.891122, 2.608216], [5.69798, 2.621711, 3.265643], [5.698768, 8.517931, 4.44387], [5.692162, 2.490149, 13.822679], [7.595663, 4.210958, 13.20598], [3.795832, 1.650648, 12.276061], [5.69371, 3.392706, 11.38915], [5.682882, 0.810218, 10.622963], [3.795996, 2.525152, 9.723255], [5.692757, 4.223658, 8.849829], [5.695239, 1.647912, 8.078466], [7.595898, 3.376758, 7.181538], [3.796503, 0.833504, 6.257729], [5.696476, 2.540495, 5.633192], [5.695749, 5.100668, 15.000654], [7.597072, 6.824567, 16.189466], [5.69796, 8.53673, 16.862243], [5.696472, 5.977946, 17.719317], [7.596931, 7.703419, 18.628531], [7.596812, 5.141381, 19.443354], [7.596168, 5.976666, 0.837574], [1.89782, 7.703055, 1.743888], [1.897913, 5.139081, 2.608731], [7.597249, 6.868602, 3.264155], [7.596982, 4.272596, 4.442571], [7.59537, 6.74209, 13.820815], [1.905738, 8.46541, 13.172265], [5.688674, 5.932502, 12.272798], [7.595603, 7.641823, 11.390285], [7.595541, 5.071218, 10.614455], [5.683809, 6.776771, 9.742159], [7.595835, 8.469088, 8.850489], [7.595968, 5.889417, 8.063921], [1.895764, 7.626841, 7.184827], [5.695104, 5.079376, 6.265928], [7.595805, 6.7933, 5.633011]]}}, {"cell": "clean Σ9(221) tilt boundary", "k_mesh": [4, 4, 2], "energy_eV": -615856.3910071611, "stress_GPa": [[0.2942, -0.0, -0.0], [-0.0, -0.4854, -0.0], [-0.0, -0.0, -0.7075]], "total_site_moment_bohr_magnetons": 0.0, "start_made_by": "relaxation in the learned potential PET-OMat", "start_angstrom": {"symbols": ["Rh", "Rh", "Rh", "Rh", "Rh", "Rh", "Rh", "Rh", "Rh", "Rh", "Rh", "Rh", "Rh", "Rh", "Rh", "Rh", "Rh", "Rh", "Rh", "Rh", "Rh", "Rh", "Rh", "Rh", "Rh", "Rh", "Rh", "Rh", "Rh", "Rh", "Rh", "Rh", "Rh", "Rh", "Rh", "Rh", "Rh", "Rh", "Rh", "Rh", "Rh", "Rh", "Rh", "Rh", "Rh", "Rh", "Rh", "Rh", "Rh", "Rh", "Rh", "Rh", "Rh", "Rh", "Rh", "Rh", "Rh", "Rh", "Rh", "Rh", "Rh", "Rh", "Rh", "Rh", "Rh", "Rh", "Rh", "Rh", "Rh", "Rh", "Rh", "Rh", "Rh", "Rh", "Rh", "Rh", "Rh", "Rh", "Rh", "Rh", "Rh", "Rh", "Rh", "Rh", "Rh", "Rh", "Rh", "Rh", "Rh", "Rh", "Rh", "Rh", "Rh", "Rh", "Rh", "Rh"], "cell": [[8.060381, -0.0, -0.0], [-0.0, 8.060381, -0.0], [0.0, 0.0, 20.782022]], "positions": [[3.3586, 7.579174, 16.051456], [4.701997, 1.852554, 16.621307], [3.3586, 4.03587, 17.299337], [4.701997, 6.291034, 17.965432], [3.3586, 0.482644, 18.555604], [4.701997, 2.700612, 19.188815], [3.3586, 4.92499, 19.835748], [4.701997, 7.198304, 20.455529], [0.671807, 1.362302, 0.320441], [2.015203, 3.58027, 0.953652], [0.671807, 5.832261, 1.543824], [2.015203, 0.027043, 2.209919], [0.671807, 2.21036, 2.887949], [2.015203, 4.54412, 3.4578], [0.671807, 6.694467, 4.010562], [2.015203, 2.664277, 5.107683], [2.015203, 5.428828, 15.498694], [3.3586, 1.398637, 14.401573], [2.015203, 3.548984, 13.848811], [3.3586, 5.882744, 13.27896], [2.015203, 8.066061, 12.600929], [3.3586, 2.260843, 11.934835], [2.015203, 4.512834, 11.344663], [3.3586, 6.730802, 10.711452], [2.015203, 0.8948, 10.064519], [3.3586, 3.168114, 9.444737], [2.015203, 5.392493, 8.797804], [3.3586, 7.61046, 8.164593], [2.015203, 1.80207, 7.574421], [3.3586, 4.057234, 6.908327], [2.015203, 6.240551, 6.230296], [3.3586, 0.51393, 5.660445], [6.045394, 7.579174, 16.051456], [7.388791, 1.852554, 16.621307], [6.045394, 4.03587, 17.299337], [7.388791, 6.291034, 17.965432], [6.045394, 0.482644, 18.555604], [7.388791, 2.700612, 19.188815], [6.045394, 4.92499, 19.835748], [7.388791, 7.198304, 20.455529], [3.3586, 1.362302, 0.320441], [4.701997, 3.58027, 0.953652], [3.3586, 5.832261, 1.543824], [4.701997, 0.027043, 2.209919], [3.3586, 2.21036, 2.887949], [4.701997, 4.54412, 3.4578], [3.3586, 6.694467, 4.010562], [4.701997, 2.664277, 5.107683], [4.701997, 5.428828, 15.498694], [6.045394, 1.398637, 14.401573], [4.701997, 3.548984, 13.848811], [6.045394, 5.882744, 13.27896], [4.701997, 8.066061, 12.600929], [6.045394, 2.260843, 11.934835], [4.701997, 4.512834, 11.344663], [6.045394, 6.730802, 10.711452], [4.701997, 0.8948, 10.064519], [6.045394, 3.168114, 9.444737], [4.701997, 5.392493, 8.797804], [6.045394, 7.61046, 8.164593], [4.701997, 1.80207, 7.574421], [6.045394, 4.057234, 6.908327], [4.701997, 6.240551, 6.230296], [6.045394, 0.51393, 5.660445], [0.671807, 7.579174, 16.051456], [2.015203, 1.852554, 16.621307], [0.671807, 4.03587, 17.299337], [2.015203, 6.291034, 17.965432], [0.671807, 0.482644, 18.555604], [2.015203, 2.700612, 19.188815], [0.671807, 4.92499, 19.835748], [2.015203, 7.198304, 20.455529], [6.045394, 1.362302, 0.320441], [7.388791, 3.58027, 0.953652], [6.045394, 5.832261, 1.543824], [7.388791, 0.027043, 2.209919], [6.045394, 2.21036, 2.887949], [7.388791, 4.54412, 3.4578], [6.045394, 6.694467, 4.010562], [7.388791, 2.664277, 5.107683], [7.388791, 5.428828, 15.498694], [0.671807, 1.398637, 14.401573], [7.388791, 3.548984, 13.848811], [0.671807, 5.882744, 13.27896], [7.388791, 8.066061, 12.600929], [0.671807, 2.260843, 11.934835], [7.388791, 4.512834, 11.344663], [0.671807, 6.730802, 10.711452], [7.388791, 0.8948, 10.064519], [0.671807, 3.168114, 9.444737], [7.388791, 5.392493, 8.797804], [0.671807, 7.61046, 8.164593], [7.388791, 1.80207, 7.574421], [0.671807, 4.057234, 6.908327], [7.388791, 6.240551, 6.230296], [0.671807, 0.51393, 5.660445]]}, "relaxed_by_dft_angstrom": {"symbols": ["Rh", "Rh", "Rh", "Rh", "Rh", "Rh", "Rh", "Rh", "Rh", "Rh", "Rh", "Rh", "Rh", "Rh", "Rh", "Rh", "Rh", "Rh", "Rh", "Rh", "Rh", "Rh", "Rh", "Rh", "Rh", "Rh", "Rh", "Rh", "Rh", "Rh", "Rh", "Rh", "Rh", "Rh", "Rh", "Rh", "Rh", "Rh", "Rh", "Rh", "Rh", "Rh", "Rh", "Rh", "Rh", "Rh", "Rh", "Rh", "Rh", "Rh", "Rh", "Rh", "Rh", "Rh", "Rh", "Rh", "Rh", "Rh", "Rh", "Rh", "Rh", "Rh", "Rh", "Rh", "Rh", "Rh", "Rh", "Rh", "Rh", "Rh", "Rh", "Rh", "Rh", "Rh", "Rh", "Rh", "Rh", "Rh", "Rh", "Rh", "Rh", "Rh", "Rh", "Rh", "Rh", "Rh", "Rh", "Rh", "Rh", "Rh", "Rh", "Rh", "Rh", "Rh", "Rh", "Rh"], "cell": [[8.060381, 0.0, 0.0], [0.0, 8.060381, 0.0], [0.0, 0.0, 20.782022]], "positions": [[3.3586, 7.581341, 16.048625], [4.701997, 1.863163, 16.630248], [3.3586, 4.046292, 17.308897], [4.701997, 6.29341, 17.966564], [3.3586, 0.483321, 18.555436], [4.701997, 2.701338, 19.191984], [3.3586, 4.923671, 19.841101], [4.701997, 7.199623, 20.450177], [0.671807, 1.361575, 0.317271], [2.015203, 3.579593, 0.95382], [0.671807, 5.829884, 1.542692], [2.015203, 0.016621, 2.200359], [0.671807, 2.199751, 2.879008], [2.015203, 4.541954, 3.460631], [0.671807, 6.699629, 4.013869], [2.015203, 2.669439, 5.104376], [2.015203, 5.423666, 15.495387], [3.3586, 1.393475, 14.40488], [2.015203, 3.551151, 13.851642], [3.3586, 5.893353, 13.270019], [2.015203, 8.076483, 12.59137], [3.3586, 2.26322, 11.933703], [2.015203, 4.513511, 11.344831], [3.3586, 6.731529, 10.708282], [2.015203, 0.893481, 10.059166], [3.3586, 3.169433, 9.45009], [2.015203, 5.391766, 8.800973], [3.3586, 7.609784, 8.164425], [2.015203, 1.799694, 7.575553], [3.3586, 4.046812, 6.917886], [2.015203, 6.229941, 6.239237], [3.3586, 0.511763, 5.657614], [6.045394, 7.581341, 16.048625], [7.388791, 1.863163, 16.630248], [6.045394, 4.046292, 17.308897], [7.388791, 6.29341, 17.966564], [6.045394, 0.483321, 18.555436], [7.388791, 2.701338, 19.191984], [6.045394, 4.923671, 19.841101], [7.388791, 7.199623, 20.450177], [3.3586, 1.361575, 0.317271], [4.701997, 3.579593, 0.95382], [3.3586, 5.829884, 1.542692], [4.701997, 0.016621, 2.200359], [3.3586, 2.199751, 2.879008], [4.701997, 4.541954, 3.460631], [3.3586, 6.699629, 4.013869], [4.701997, 2.669439, 5.104376], [4.701997, 5.423666, 15.495387], [6.045394, 1.393475, 14.40488], [4.701997, 3.551151, 13.851642], [6.045394, 5.893353, 13.270019], [4.701997, 8.076483, 12.59137], [6.045394, 2.26322, 11.933703], [4.701997, 4.513511, 11.344831], [6.045394, 6.731529, 10.708282], [4.701997, 0.893481, 10.059166], [6.045394, 3.169433, 9.45009], [4.701997, 5.391766, 8.800973], [6.045394, 7.609784, 8.164425], [4.701997, 1.799694, 7.575553], [6.045394, 4.046812, 6.917886], [4.701997, 6.229941, 6.239237], [6.045394, 0.511763, 5.657614], [0.671807, 7.581341, 16.048625], [2.015203, 1.863163, 16.630248], [0.671807, 4.046292, 17.308897], [2.015203, 6.29341, 17.966564], [0.671807, 0.483321, 18.555436], [2.015203, 2.701338, 19.191984], [0.671807, 4.923671, 19.841101], [2.015203, 7.199623, 20.450177], [6.045394, 1.361575, 0.317271], [7.388791, 3.579593, 0.95382], [6.045394, 5.829884, 1.542692], [7.388791, 0.016621, 2.200359], [6.045394, 2.199751, 2.879008], [7.388791, 4.541954, 3.460631], [6.045394, 6.699629, 4.013869], [7.388791, 2.669439, 5.104376], [7.388791, 5.423666, 15.495387], [0.671807, 1.393475, 14.40488], [7.388791, 3.551151, 13.851642], [0.671807, 5.893353, 13.270019], [7.388791, 8.076483, 12.59137], [0.671807, 2.26322, 11.933703], [7.388791, 4.513511, 11.344831], [0.671807, 6.731529, 10.708282], [7.388791, 0.893481, 10.059166], [0.671807, 3.169433, 9.45009], [7.388791, 5.391766, 8.800973], [0.671807, 7.609784, 8.164425], [7.388791, 1.799694, 7.575553], [0.671807, 4.046812, 6.917886], [7.388791, 6.229941, 6.239237], [0.671807, 0.511763, 5.657614]]}}, {"cell": "Σ9(221) tilt boundary with one Os", "site": "in place of one Rh, 0.0 Å from site 6, with like sites only 2.68 Å apart, 12 neighbours at 2.64–2.70 Å and the next at 3.79", "energy_from_the_grain_eV": -0.078, "k_mesh": [4, 4, 2], "energy_eV": -620838.7720868939, "stress_GPa": [[0.258, -0.0, -0.0], [-0.0, -0.5232, 0.0089], [-0.0, 0.0089, -0.7562]], "total_site_moment_bohr_magnetons": 0.0, "start_made_by": "relaxation in the learned potential PET-OMat", "start_angstrom": {"symbols": ["Rh", "Rh", "Rh", "Rh", "Rh", "Rh", "Rh", "Rh", "Rh", "Rh", "Rh", "Rh", "Rh", "Rh", "Rh", "Rh", "Rh", "Rh", "Rh", "Rh", "Rh", "Rh", "Rh", "Rh", "Rh", "Rh", "Rh", "Rh", "Rh", "Rh", "Rh", "Rh", "Rh", "Rh", "Rh", "Rh", "Rh", "Rh", "Rh", "Rh", "Rh", "Rh", "Rh", "Rh", "Rh", "Rh", "Rh", "Rh", "Rh", "Rh", "Rh", "Rh", "Rh", "Rh", "Rh", "Rh", "Rh", "Rh", "Rh", "Rh", "Rh", "Rh", "Rh", "Rh", "Rh", "Rh", "Rh", "Rh", "Rh", "Rh", "Rh", "Os", "Rh", "Rh", "Rh", "Rh", "Rh", "Rh", "Rh", "Rh", "Rh", "Rh", "Rh", "Rh", "Rh", "Rh", "Rh", "Rh", "Rh", "Rh", "Rh", "Rh", "Rh", "Rh", "Rh", "Rh"], "cell": [[8.060381, 0.0, 0.0], [0.0, 8.060381, 0.0], [0.0, 0.0, 20.782022]], "positions": [[3.357581, 7.592033, 16.063542], [4.707923, 1.888417, 16.619469], [3.358176, 4.061674, 17.315556], [4.709985, 6.307551, 17.969664], [3.351323, 0.488528, 18.573733], [4.708152, 2.70779, 19.194426], [3.351556, 4.95299, 19.85057], [4.675066, 7.214333, 20.458014], [0.680552, 1.367152, 0.315554], [2.016147, 3.591087, 0.960149], [0.683305, 5.851384, 1.541109], [2.016147, 0.02571, 2.191471], [0.671943, 2.223146, 2.871417], [2.016147, 4.552588, 3.473683], [0.67336, 6.711343, 4.01598], [2.016147, 2.656225, 5.103204], [2.016147, 5.433136, 15.491861], [3.357201, 1.387892, 14.408749], [2.016147, 3.549184, 13.85665], [3.360087, 5.885314, 13.267497], [2.016147, 8.069624, 12.594694], [3.35968, 2.257244, 11.939397], [2.016147, 4.50649, 11.347002], [3.359544, 6.723895, 10.709323], [2.016147, 0.886886, 10.064096], [3.359568, 3.162468, 9.454792], [2.016147, 5.382725, 8.801601], [3.359544, 7.600396, 8.168649], [2.016147, 1.793212, 7.581322], [3.359321, 4.036026, 6.919584], [2.016147, 6.218864, 6.237324], [3.359647, 0.504384, 5.67167], [6.046338, 7.594626, 16.061365], [7.384753, 1.888417, 16.619469], [6.046338, 4.061921, 17.318461], [7.382691, 6.307551, 17.969664], [6.046338, 0.493192, 18.561277], [7.384524, 2.70779, 19.194426], [6.046338, 4.940201, 19.848224], [7.41761, 7.214333, 20.458014], [3.351743, 1.367152, 0.315554], [4.707507, 3.610567, 0.961859], [3.34899, 5.851384, 1.541109], [4.710105, 0.034545, 2.211711], [3.360352, 2.223146, 2.871417], [4.706353, 4.552614, 3.489015], [3.358935, 6.711343, 4.01598], [4.702946, 2.653821, 5.105728], [4.701354, 5.437696, 15.498672], [6.046338, 1.385049, 14.403234], [4.702684, 3.548259, 13.864939], [6.046338, 5.883811, 13.270017], [4.702628, 8.069892, 12.594615], [6.046338, 2.258415, 11.938453], [4.703066, 4.505815, 11.349227], [6.046338, 6.723862, 10.711094], [4.703001, 0.88663, 10.064372], [6.046338, 3.162575, 9.454551], [4.702981, 5.382748, 8.802768], [6.046338, 7.599813, 8.16944], [4.702652, 1.79268, 7.582354], [6.046338, 4.03585, 6.920654], [4.703096, 6.216459, 6.237075], [6.046338, 0.503208, 5.675322], [0.674714, 7.592033, 16.063542], [2.016147, 1.877118, 16.636058], [0.674119, 4.061674, 17.315556], [2.016147, 6.310059, 17.986432], [0.680972, 0.488528, 18.573733], [2.016147, 2.726539, 19.194237], [0.680739, 4.95299, 19.85057], [2.016147, 7.222997, 20.46272], [6.046338, 1.378026, 0.321547], [7.385169, 3.610567, 0.961859], [6.046338, 5.853339, 1.549868], [7.382571, 0.034545, 2.211711], [6.046338, 2.221164, 2.873523], [7.386323, 4.552614, 3.489015], [6.046338, 6.7142, 4.017541], [7.38973, 2.653821, 5.105728], [7.391322, 5.437696, 15.498672], [0.675094, 1.387892, 14.408749], [7.389992, 3.548259, 13.864939], [0.672208, 5.885314, 13.267497], [7.390048, 8.069892, 12.594615], [0.672614, 2.257244, 11.939397], [7.38961, 4.505815, 11.349227], [0.672751, 6.723895, 10.709323], [7.389675, 0.88663, 10.064372], [0.672727, 3.162468, 9.454792], [7.389695, 5.382748, 8.802768], [0.67275, 7.600396, 8.168649], [7.390024, 1.79268, 7.582354], [0.672974, 4.036026, 6.919584], [7.38958, 6.216459, 6.237075], [0.672648, 0.504384, 5.67167]]}, "relaxed_by_dft_angstrom": {"symbols": ["Rh", "Rh", "Rh", "Rh", "Rh", "Rh", "Rh", "Rh", "Rh", "Rh", "Rh", "Rh", "Rh", "Rh", "Rh", "Rh", "Rh", "Rh", "Rh", "Rh", "Rh", "Rh", "Rh", "Rh", "Rh", "Rh", "Rh", "Rh", "Rh", "Rh", "Rh", "Rh", "Rh", "Rh", "Rh", "Rh", "Rh", "Rh", "Rh", "Rh", "Rh", "Rh", "Rh", "Rh", "Rh", "Rh", "Rh", "Rh", "Rh", "Rh", "Rh", "Rh", "Rh", "Rh", "Rh", "Rh", "Rh", "Rh", "Rh", "Rh", "Rh", "Rh", "Rh", "Rh", "Rh", "Rh", "Rh", "Rh", "Rh", "Rh", "Rh", "Os", "Rh", "Rh", "Rh", "Rh", "Rh", "Rh", "Rh", "Rh", "Rh", "Rh", "Rh", "Rh", "Rh", "Rh", "Rh", "Rh", "Rh", "Rh", "Rh", "Rh", "Rh", "Rh", "Rh", "Rh"], "cell": [[8.060381, 0.0, 0.0], [0.0, 8.060381, 0.0], [0.0, 0.0, 20.782022]], "positions": [[3.357415, 7.590585, 16.061358], [4.708525, 1.887653, 16.618434], [3.357846, 4.058901, 17.31639], [4.711887, 6.306821, 17.966423], [3.349378, 0.486571, 18.573872], [4.70786, 2.706604, 19.195636], [3.348946, 4.953208, 19.84982], [4.674227, 7.212008, 20.456447], [0.679862, 1.363115, 0.316242], [2.016147, 3.585178, 0.962128], [0.683076, 5.853572, 1.538908], [2.016147, 0.024833, 2.193538], [0.673737, 2.219937, 2.874637], [2.016147, 4.548836, 3.467593], [0.674577, 6.705218, 4.01767], [2.016147, 2.664092, 5.106374], [2.016147, 5.431328, 15.494869], [3.357329, 1.390115, 14.410236], [2.016147, 3.551785, 13.853117], [3.359122, 5.884813, 13.268362], [2.016147, 8.069006, 12.597215], [3.359404, 2.257793, 11.939477], [2.016147, 4.506032, 11.34599], [3.359433, 6.724776, 10.711105], [2.016147, 0.887533, 10.06478], [3.359572, 3.162796, 9.453572], [2.016147, 5.385267, 8.803015], [3.359063, 7.603556, 8.167968], [2.016147, 1.793474, 7.580441], [3.359548, 4.040467, 6.921052], [2.016147, 6.222948, 6.238526], [3.360274, 0.51107, 5.663605], [6.046338, 7.592985, 16.05889], [7.384151, 1.887653, 16.618434], [6.046338, 4.061093, 17.31925], [7.380789, 6.306821, 17.966423], [6.046338, 0.491295, 18.56226], [7.384815, 2.706604, 19.195636], [6.046338, 4.939146, 19.847861], [7.418449, 7.212008, 20.456447], [3.352433, 1.363115, 0.316242], [4.709039, 3.606908, 0.96198], [3.349219, 5.853572, 1.538908], [4.713968, 0.033323, 2.215592], [3.358558, 2.219937, 2.874637], [4.705711, 4.549682, 3.478716], [3.357717, 6.705218, 4.01767], [4.703912, 2.662838, 5.107689], [4.699618, 5.434642, 15.497966], [6.046338, 1.386111, 14.402261], [4.702498, 3.546954, 13.862374], [6.046338, 5.884656, 13.272084], [4.702364, 8.068652, 12.596081], [6.046338, 2.258288, 11.938368], [4.703284, 4.505712, 11.348954], [6.046338, 6.724646, 10.713471], [4.703057, 0.88704, 10.064883], [6.046338, 3.163312, 9.453987], [4.703042, 5.385391, 8.804346], [6.046338, 7.603234, 8.169712], [4.703167, 1.793191, 7.58211], [6.046338, 4.041246, 6.922864], [4.702904, 6.222524, 6.241169], [6.046338, 0.507563, 5.668754], [0.67488, 7.590585, 16.061358], [2.016147, 1.87193, 16.638995], [0.674449, 4.058901, 17.31639], [2.016147, 6.314688, 17.990085], [0.682917, 0.486571, 18.573872], [2.016147, 2.7264, 19.195611], [0.683349, 4.953208, 19.84982], [2.016147, 7.220751, 20.466492], [6.046338, 1.375195, 0.319551], [7.383637, 3.606908, 0.96198], [6.046338, 5.855026, 1.547862], [7.378708, 0.033323, 2.215592], [6.046338, 2.217755, 2.876605], [7.386964, 4.549682, 3.478716], [6.046338, 6.704562, 4.020439], [7.388764, 2.662838, 5.107689], [7.393058, 5.434642, 15.497966], [0.674966, 1.390115, 14.410236], [7.390177, 3.546954, 13.862374], [0.673172, 5.884813, 13.268362], [7.390311, 8.068652, 12.596081], [0.672891, 2.257793, 11.939477], [7.389392, 4.505712, 11.348954], [0.672862, 6.724776, 10.711105], [7.389618, 0.88704, 10.064883], [0.672723, 3.162796, 9.453572], [7.389634, 5.385391, 8.804346], [0.673232, 7.603556, 8.167968], [7.389509, 1.793191, 7.58211], [0.672747, 4.040467, 6.921052], [7.389772, 6.222524, 6.241169], [0.672021, 0.51107, 5.663605]]}}, {"cell": "Σ9(221) tilt boundary with one Os", "site": "in place of one Rh, 0.0 Å from site 1, with like sites only 2.69 Å apart, 10 neighbours at 2.45–2.67 Å and the next at 3.68", "energy_from_the_grain_eV": -0.077, "k_mesh": [4, 4, 2], "energy_eV": -620838.7714660191, "stress_GPa": [[0.185, -0.0, -0.0], [-0.0, -0.5978, 0.0929], [-0.0, 0.0929, -0.5493]], "total_site_moment_bohr_magnetons": 0.0, "start_made_by": "relaxation in the learned potential PET-OMat", "start_angstrom": {"symbols": ["Rh", "Rh", "Rh", "Rh", "Rh", "Rh", "Rh", "Rh", "Rh", "Rh", "Rh", "Rh", "Rh", "Rh", "Rh", "Rh", "Os", "Rh", "Rh", "Rh", "Rh", "Rh", "Rh", "Rh", "Rh", "Rh", "Rh", "Rh", "Rh", "Rh", "Rh", "Rh", "Rh", "Rh", "Rh", "Rh", "Rh", "Rh", "Rh", "Rh", "Rh", "Rh", "Rh", "Rh", "Rh", "Rh", "Rh", "Rh", "Rh", "Rh", "Rh", "Rh", "Rh", "Rh", "Rh", "Rh", "Rh", "Rh", "Rh", "Rh", "Rh", "Rh", "Rh", "Rh", "Rh", "Rh", "Rh", "Rh", "Rh", "Rh", "Rh", "Rh", "Rh", "Rh", "Rh", "Rh", "Rh", "Rh", "Rh", "Rh", "Rh", "Rh", "Rh", "Rh", "Rh", "Rh", "Rh", "Rh", "Rh", "Rh", "Rh", "Rh", "Rh", "Rh", "Rh", "Rh"], "cell": [[8.060381, 0.0, 0.0], [0.0, 8.060381, 0.0], [0.0, 0.0, 20.782022]], "positions": [[3.351125, 7.553777, 16.015651], [4.712288, 1.866362, 16.640805], [3.343401, 4.040621, 17.292033], [4.710414, 6.290552, 17.971599], [3.360076, 0.477791, 18.55488], [4.707097, 2.69144, 19.205362], [3.357603, 4.923189, 19.842839], [4.701299, 7.198174, 20.452751], [0.674146, 1.361237, 0.323117], [2.016148, 3.58087, 0.95318], [0.672961, 5.830347, 1.546977], [2.016148, 0.019465, 2.208714], [0.673029, 2.201997, 2.882953], [2.016148, 4.545224, 3.463883], [0.673126, 6.703043, 4.019281], [2.016148, 2.673515, 5.108307], [2.016148, 5.428452, 15.501072], [3.362282, 1.406476, 14.413265], [2.016148, 3.567442, 13.89286], [3.361645, 5.926516, 13.309975], [2.016148, 8.101204, 12.586271], [3.360332, 2.273211, 11.93299], [2.016148, 4.525313, 11.353553], [3.356165, 6.741942, 10.714718], [2.016148, 0.904572, 10.062997], [3.359316, 3.181876, 9.457201], [2.016148, 5.40139, 8.808223], [3.359606, 7.618564, 8.167335], [2.016148, 1.809976, 7.581193], [3.359713, 4.054483, 6.921916], [2.016148, 6.237139, 6.247223], [3.359471, 0.516443, 5.66569], [6.046338, 7.56938, 16.0333], [7.380388, 1.866362, 16.640805], [6.046338, 4.048824, 17.323067], [7.382262, 6.290552, 17.971599], [6.046338, 0.478015, 18.553352], [7.38558, 2.69144, 19.205362], [6.046338, 4.922031, 19.846278], [7.391377, 7.198174, 20.452751], [3.358149, 1.361237, 0.323117], [4.702542, 3.581795, 0.957764], [3.359334, 5.830347, 1.546977], [4.703645, 0.018529, 2.203056], [3.359266, 2.201997, 2.882953], [4.703173, 4.546529, 3.467332], [3.35917, 6.703043, 4.019281], [4.702578, 2.672866, 5.108931], [4.686844, 5.397208, 15.510612], [6.046338, 1.407874, 14.411879], [4.705251, 3.558625, 13.843105], [6.046338, 5.911857, 13.295141], [4.703195, 8.090003, 12.594812], [6.046338, 2.273627, 11.935582], [4.701339, 4.527346, 11.353967], [6.046338, 6.740791, 10.716181], [4.703261, 0.900891, 10.062136], [6.046338, 3.179714, 9.454793], [4.702881, 5.401424, 8.807998], [6.046338, 7.620367, 8.173371], [4.702778, 1.810659, 7.581821], [6.046338, 4.054689, 6.921465], [4.703638, 6.23695, 6.244723], [6.046338, 0.516724, 5.665735], [0.68117, 7.553777, 16.015651], [2.016148, 1.839003, 16.640928], [0.688894, 4.040621, 17.292033], [2.016148, 6.287351, 17.950261], [0.67222, 0.477791, 18.55488], [2.016148, 2.696412, 19.191977], [0.674692, 4.923189, 19.842839], [2.016148, 7.203091, 20.462791], [6.046338, 1.359129, 0.327636], [7.390134, 3.581795, 0.957764], [6.046338, 5.830406, 1.548801], [7.389031, 0.018529, 2.203056], [6.046338, 2.202275, 2.884665], [7.389503, 4.546529, 3.467332], [6.046338, 6.705198, 4.019242], [7.390098, 2.672866, 5.108931], [7.405832, 5.397208, 15.510612], [0.670013, 1.406476, 14.413265], [7.387426, 3.558625, 13.843105], [0.67065, 5.926516, 13.309975], [7.389481, 8.090003, 12.594812], [0.671963, 2.273211, 11.93299], [7.391337, 4.527346, 11.353967], [0.67613, 6.741942, 10.714718], [7.389415, 0.900891, 10.062136], [0.672979, 3.181876, 9.457201], [7.389795, 5.401424, 8.807998], [0.672689, 7.618564, 8.167335], [7.389899, 1.810659, 7.581821], [0.672583, 4.054483, 6.921916], [7.389039, 6.23695, 6.244723], [0.672824, 0.516443, 5.66569]]}, "relaxed_by_dft_angstrom": {"symbols": ["Rh", "Rh", "Rh", "Rh", "Rh", "Rh", "Rh", "Rh", "Rh", "Rh", "Rh", "Rh", "Rh", "Rh", "Rh", "Rh", "Os", "Rh", "Rh", "Rh", "Rh", "Rh", "Rh", "Rh", "Rh", "Rh", "Rh", "Rh", "Rh", "Rh", "Rh", "Rh", "Rh", "Rh", "Rh", "Rh", "Rh", "Rh", "Rh", "Rh", "Rh", "Rh", "Rh", "Rh", "Rh", "Rh", "Rh", "Rh", "Rh", "Rh", "Rh", "Rh", "Rh", "Rh", "Rh", "Rh", "Rh", "Rh", "Rh", "Rh", "Rh", "Rh", "Rh", "Rh", "Rh", "Rh", "Rh", "Rh", "Rh", "Rh", "Rh", "Rh", "Rh", "Rh", "Rh", "Rh", "Rh", "Rh", "Rh", "Rh", "Rh", "Rh", "Rh", "Rh", "Rh", "Rh", "Rh", "Rh", "Rh", "Rh", "Rh", "Rh", "Rh", "Rh", "Rh", "Rh"], "cell": [[8.060381, 0.0, 0.0], [0.0, 8.060381, 0.0], [0.0, 0.0, 20.782022]], "positions": [[3.35235, 7.554949, 16.020827], [4.71418, 1.86351, 16.636972], [3.342379, 4.037791, 17.282429], [4.710049, 6.286178, 17.971351], [3.360174, 0.477783, 18.555046], [4.70449, 2.691403, 19.199002], [3.356182, 4.921778, 19.839877], [4.700654, 7.196643, 20.453216], [0.673332, 1.35951, 0.322138], [2.016148, 3.578093, 0.953121], [0.673305, 5.828711, 1.545475], [2.016148, 0.016852, 2.209169], [0.67326, 2.198898, 2.885938], [2.016148, 4.54312, 3.458806], [0.672734, 6.699033, 4.020617], [2.016148, 2.679501, 5.110332], [2.016148, 5.445071, 15.499239], [3.361431, 1.405777, 14.412594], [2.016148, 3.571197, 13.91538], [3.363205, 5.921618, 13.31142], [2.016148, 8.096227, 12.589641], [3.357287, 2.276054, 11.933667], [2.016148, 4.523662, 11.361978], [3.356496, 6.740764, 10.717364], [2.016148, 0.905179, 10.065532], [3.359232, 3.182677, 9.457495], [2.016148, 5.404338, 8.810557], [3.358867, 7.621383, 8.169038], [2.016148, 1.811828, 7.581471], [3.359728, 4.058946, 6.92373], [2.016148, 6.242047, 6.25002], [3.359353, 0.520706, 5.661774], [6.046338, 7.57612, 16.046112], [7.378497, 1.86351, 16.636972], [6.046338, 4.045311, 17.3195], [7.382627, 6.286178, 17.971351], [6.046338, 0.475561, 18.554903], [7.388186, 2.691403, 19.199002], [6.046338, 4.919411, 19.843715], [7.392022, 7.196643, 20.453216], [3.358963, 1.35951, 0.322138], [4.702663, 3.578832, 0.95603], [3.358991, 5.828711, 1.545475], [4.703701, 0.017416, 2.205068], [3.359036, 2.198898, 2.885938], [4.702985, 4.544739, 3.463021], [3.359561, 6.699033, 4.020617], [4.702614, 2.678709, 5.110098], [4.689336, 5.405383, 15.508058], [6.046338, 1.401912, 14.409151], [4.706554, 3.554669, 13.845809], [6.046338, 5.910031, 13.287386], [4.702065, 8.088556, 12.595457], [6.046338, 2.275981, 11.936775], [4.699833, 4.524512, 11.353611], [6.046338, 6.739297, 10.717208], [4.704207, 0.902151, 10.063968], [6.046338, 3.179342, 9.453756], [4.703269, 5.403275, 8.808483], [6.046338, 7.623534, 8.173945], [4.702767, 1.812033, 7.580649], [6.046338, 4.060453, 6.921741], [4.703614, 6.241743, 6.246741], [6.046338, 0.520528, 5.6612], [0.679946, 7.554949, 16.020827], [2.016148, 1.836696, 16.638736], [0.689916, 4.037791, 17.282429], [2.016148, 6.284111, 17.945324], [0.672121, 0.477783, 18.555046], [2.016148, 2.698469, 19.190192], [0.676113, 4.921778, 19.839877], [2.016148, 7.20171, 20.4607], [6.046338, 1.355813, 0.3256], [7.390014, 3.578832, 0.95603], [6.046338, 5.82813, 1.546755], [7.388975, 0.017416, 2.205068], [6.046338, 2.200324, 2.88755], [7.389692, 4.544739, 3.463021], [6.046338, 6.700944, 4.019688], [7.390063, 2.678709, 5.110098], [7.40334, 5.405383, 15.508058], [0.670865, 1.405777, 14.412594], [7.386122, 3.554669, 13.845809], [0.66909, 5.921618, 13.31142], [7.390611, 8.088556, 12.595457], [0.675008, 2.276054, 11.933667], [7.392843, 4.524512, 11.353611], [0.6758, 6.740764, 10.717364], [7.388469, 0.902151, 10.063968], [0.673064, 3.182677, 9.457495], [7.389408, 5.403275, 8.808483], [0.673428, 7.621383, 8.169038], [7.389909, 1.812033, 7.580649], [0.672567, 4.058946, 6.92373], [7.389062, 6.241743, 6.246741], [0.672943, 0.520706, 5.661774]]}}, {"cell": "Σ9(221) tilt boundary with one Os", "site": "in place of one Rh, 0.0 Å from site 5, with like sites only 2.69 Å apart, 12 neighbours at 2.62–2.69 Å and the next at 3.75", "energy_from_the_grain_eV": 0.045, "k_mesh": [4, 4, 2], "energy_eV": -620838.6496510733, "stress_GPa": [[0.2232, -0.0, -0.0], [-0.0, -0.5847, -0.0247], [-0.0, -0.0247, -0.7767]], "total_site_moment_bohr_magnetons": 0.0, "start_made_by": "relaxation in the learned potential PET-OMat", "start_angstrom": {"symbols": ["Rh", "Rh", "Rh", "Rh", "Rh", "Rh", "Rh", "Rh", "Rh", "Rh", "Rh", "Rh", "Rh", "Rh", "Rh", "Rh", "Rh", "Rh", "Rh", "Rh", "Rh", "Rh", "Rh", "Rh", "Rh", "Rh", "Rh", "Rh", "Rh", "Rh", "Rh", "Rh", "Rh", "Rh", "Rh", "Rh", "Rh", "Rh", "Rh", "Rh", "Rh", "Rh", "Rh", "Rh", "Rh", "Rh", "Rh", "Rh", "Rh", "Rh", "Rh", "Rh", "Rh", "Rh", "Rh", "Rh", "Rh", "Rh", "Rh", "Rh", "Rh", "Rh", "Rh", "Rh", "Rh", "Rh", "Rh", "Os", "Rh", "Rh", "Rh", "Rh", "Rh", "Rh", "Rh", "Rh", "Rh", "Rh", "Rh", "Rh", "Rh", "Rh", "Rh", "Rh", "Rh", "Rh", "Rh", "Rh", "Rh", "Rh", "Rh", "Rh", "Rh", "Rh", "Rh", "Rh"], "cell": [[8.060381, 0.0, 0.0], [0.0, 8.060381, 0.0], [0.0, 0.0, 20.782022]], "positions": [[3.371619, 7.584173, 16.063592], [4.70666, 1.860584, 16.634221], [3.352253, 4.068581, 17.326211], [4.672425, 6.299514, 17.974451], [3.350407, 0.479014, 18.557936], [4.707547, 2.7211, 19.198783], [3.347183, 4.940628, 19.834748], [4.7098, 7.205822, 20.461144], [0.673119, 1.370301, 0.320628], [2.016147, 3.587943, 0.954801], [0.673726, 5.835179, 1.548203], [2.016147, 0.027944, 2.215599], [0.673059, 2.20723, 2.881502], [2.016147, 4.54748, 3.465526], [0.673027, 6.706606, 4.018086], [2.016147, 2.668641, 5.107675], [2.016147, 5.438385, 15.486438], [3.35608, 1.397346, 14.408134], [2.016147, 3.553573, 13.858384], [3.360445, 5.889817, 13.269385], [2.016147, 8.075997, 12.595651], [3.36025, 2.263895, 11.937654], [2.016147, 4.513057, 11.347125], [3.359263, 6.731978, 10.711896], [2.016147, 0.893888, 10.063883], [3.359587, 3.169525, 9.454132], [2.016147, 5.392022, 8.804224], [3.359583, 7.609794, 8.169126], [2.016147, 1.80025, 7.580349], [3.359603, 4.046616, 6.92163], [2.016147, 6.229634, 6.242998], [3.359325, 0.511884, 5.665911], [6.046338, 7.583982, 16.066282], [7.386016, 1.860584, 16.634221], [6.046338, 4.054448, 17.316941], [7.420251, 6.299514, 17.974451], [6.046338, 0.491346, 18.56461], [7.385129, 2.7211, 19.198783], [6.046338, 4.938611, 19.849255], [7.382876, 7.205822, 20.461144], [3.359176, 1.370301, 0.320628], [4.706582, 3.581778, 0.966701], [3.358569, 5.835179, 1.548203], [4.70097, 0.023564, 2.204007], [3.359236, 2.20723, 2.881502], [4.702576, 4.549379, 3.470643], [3.359268, 6.706606, 4.018086], [4.701897, 2.667972, 5.108926], [4.706966, 5.427937, 15.499305], [6.046338, 1.391525, 14.408233], [4.704051, 3.551637, 13.857809], [6.046338, 5.891281, 13.270214], [4.702254, 8.076292, 12.597113], [6.046338, 2.263204, 11.938561], [4.70311, 4.512887, 11.347639], [6.046338, 6.731919, 10.711408], [4.702806, 0.893835, 10.06456], [6.046338, 3.169234, 9.454053], [4.70308, 5.391829, 8.804363], [6.046338, 7.610137, 8.168958], [4.702966, 1.799757, 7.580726], [6.046338, 4.046488, 6.921427], [4.702915, 6.229724, 6.242842], [6.046338, 0.513178, 5.664288], [0.660676, 7.584173, 16.063592], [2.016147, 1.881721, 16.625242], [0.680042, 4.068581, 17.326211], [2.016147, 6.314531, 17.955673], [0.681888, 0.479014, 18.557936], [2.016147, 2.70041, 19.196313], [0.685111, 4.940628, 19.834748], [2.016147, 7.203006, 20.44452], [6.046338, 1.370008, 0.318706], [7.386094, 3.581778, 0.966701], [6.046338, 5.834367, 1.550173], [7.391705, 0.023564, 2.204007], [6.046338, 2.205186, 2.888667], [7.3901, 4.549379, 3.470643], [6.046338, 6.707295, 4.018925], [7.390778, 2.667972, 5.108926], [7.38571, 5.427937, 15.499305], [0.676215, 1.397346, 14.408134], [7.388625, 3.551637, 13.857809], [0.67185, 5.889817, 13.269385], [7.390421, 8.076292, 12.597113], [0.672045, 2.263895, 11.937654], [7.389566, 4.512887, 11.347639], [0.673032, 6.731978, 10.711896], [7.38987, 0.893835, 10.06456], [0.672708, 3.169525, 9.454132], [7.389595, 5.391829, 8.804363], [0.672712, 7.609794, 8.169126], [7.38971, 1.799757, 7.580726], [0.672692, 4.046616, 6.92163], [7.389761, 6.229724, 6.242842], [0.67297, 0.511884, 5.665911]]}, "relaxed_by_dft_angstrom": {"symbols": ["Rh", "Rh", "Rh", "Rh", "Rh", "Rh", "Rh", "Rh", "Rh", "Rh", "Rh", "Rh", "Rh", "Rh", "Rh", "Rh", "Rh", "Rh", "Rh", "Rh", "Rh", "Rh", "Rh", "Rh", "Rh", "Rh", "Rh", "Rh", "Rh", "Rh", "Rh", "Rh", "Rh", "Rh", "Rh", "Rh", "Rh", "Rh", "Rh", "Rh", "Rh", "Rh", "Rh", "Rh", "Rh", "Rh", "Rh", "Rh", "Rh", "Rh", "Rh", "Rh", "Rh", "Rh", "Rh", "Rh", "Rh", "Rh", "Rh", "Rh", "Rh", "Rh", "Rh", "Rh", "Rh", "Rh", "Rh", "Os", "Rh", "Rh", "Rh", "Rh", "Rh", "Rh", "Rh", "Rh", "Rh", "Rh", "Rh", "Rh", "Rh", "Rh", "Rh", "Rh", "Rh", "Rh", "Rh", "Rh", "Rh", "Rh", "Rh", "Rh", "Rh", "Rh", "Rh", "Rh"], "cell": [[8.060381, 0.0, 0.0], [0.0, 8.060381, 0.0], [0.0, 0.0, 20.782022]], "positions": [[3.366661, 7.579749, 16.063449], [4.708038, 1.860226, 16.634163], [3.349804, 4.064224, 17.323954], [4.673909, 6.299196, 17.971814], [3.351192, 0.477165, 18.558224], [4.708506, 2.719316, 19.199543], [3.347437, 4.942207, 19.829454], [4.710776, 7.205913, 20.462692], [0.67364, 1.369299, 0.322041], [2.016147, 3.589833, 0.954104], [0.67501, 5.834781, 1.54762], [2.016147, 0.027369, 2.218626], [0.672601, 2.207466, 2.881817], [2.016147, 4.54536, 3.463811], [0.672952, 6.703355, 4.019129], [2.016147, 2.671022, 5.107906], [2.016147, 5.437871, 15.48928], [3.356561, 1.397836, 14.408908], [2.016147, 3.558283, 13.854206], [3.360892, 5.891861, 13.272713], [2.016147, 8.077614, 12.595923], [3.359656, 2.265424, 11.939356], [2.016147, 4.51367, 11.346958], [3.35918, 6.732631, 10.714419], [2.016147, 0.894877, 10.064692], [3.359586, 3.17014, 9.45379], [2.016147, 5.393969, 8.804734], [3.35941, 7.611271, 8.170139], [2.016147, 1.800961, 7.579998], [3.359124, 4.049599, 6.921647], [2.016147, 6.232558, 6.24349], [3.359345, 0.514153, 5.663703], [6.046338, 7.583213, 16.064745], [7.384638, 1.860226, 16.634163], [6.046338, 4.051684, 17.319276], [7.418767, 6.299196, 17.971814], [6.046338, 0.487642, 18.565243], [7.38417, 2.719316, 19.199543], [6.046338, 4.940926, 19.847749], [7.381899, 7.205913, 20.462692], [3.358654, 1.369299, 0.322041], [4.706002, 3.581828, 0.966073], [3.357285, 5.834781, 1.54762], [4.700737, 0.023029, 2.207245], [3.359694, 2.207466, 2.881817], [4.701402, 4.547268, 3.466684], [3.359343, 6.703355, 4.019129], [4.702476, 2.671867, 5.11004], [4.708165, 5.4261, 15.496109], [6.046338, 1.393915, 14.407264], [4.704641, 3.549191, 13.856473], [6.046338, 5.892261, 13.270515], [4.702335, 8.076485, 12.598579], [6.046338, 2.263866, 11.935629], [4.703044, 4.513035, 11.347875], [6.046338, 6.73175, 10.713281], [4.7031, 0.893887, 10.064468], [6.046338, 3.169613, 9.453222], [4.703325, 5.393053, 8.804903], [6.046338, 7.611924, 8.168534], [4.702576, 1.800559, 7.580361], [6.046338, 4.048863, 6.92217], [4.703375, 6.232292, 6.244155], [6.046338, 0.51489, 5.660874], [0.665633, 7.579749, 16.063449], [2.016147, 1.878195, 16.626271], [0.682491, 4.064224, 17.323954], [2.016147, 6.316684, 17.956958], [0.681103, 0.477165, 18.558224], [2.016147, 2.696492, 19.197155], [0.684858, 4.942207, 19.829454], [2.016147, 7.199538, 20.439871], [6.046338, 1.369587, 0.321217], [7.386673, 3.581828, 0.966073], [6.046338, 5.833813, 1.549864], [7.391939, 0.023029, 2.207245], [6.046338, 2.203578, 2.891798], [7.391274, 4.547268, 3.466684], [6.046338, 6.702416, 4.020676], [7.3902, 2.671867, 5.11004], [7.384511, 5.4261, 15.496109], [0.675734, 1.397836, 14.408908], [7.388035, 3.549191, 13.856473], [0.671403, 5.891861, 13.272713], [7.39034, 8.076485, 12.598579], [0.672639, 2.265424, 11.939356], [7.389632, 4.513035, 11.347875], [0.673115, 6.732631, 10.714419], [7.389575, 0.893887, 10.064468], [0.672709, 3.17014, 9.45379], [7.389351, 5.393053, 8.804903], [0.672885, 7.611271, 8.170139], [7.3901, 1.800559, 7.580361], [0.67317, 4.049599, 6.921647], [7.389301, 6.232292, 6.244155], [0.67295, 0.514153, 5.663703]]}}, {"cell": "clean Σ5(100) twist boundary", "k_mesh": [4, 4, 2], "energy_eV": -641516.1895458375, "stress_GPa": [[0.8023, 0.0, -0.0], [0.0, 0.8023, -0.0], [-0.0, -0.0, -0.1472]], "total_site_moment_bohr_magnetons": 0.0, "start_made_by": "relaxation in the learned potential PET-OMat", "start_angstrom": {"symbols": ["Rh", "Rh", "Rh", "Rh", "Rh", "Rh", "Rh", "Rh", "Rh", "Rh", "Rh", "Rh", "Rh", "Rh", "Rh", "Rh", "Rh", "Rh", "Rh", "Rh", "Rh", "Rh", "Rh", "Rh", "Rh", "Rh", "Rh", "Rh", "Rh", "Rh", "Rh", "Rh", "Rh", "Rh", "Rh", "Rh", "Rh", "Rh", "Rh", "Rh", "Rh", "Rh", "Rh", "Rh", "Rh", "Rh", "Rh", "Rh", "Rh", "Rh", "Rh", "Rh", "Rh", "Rh", "Rh", "Rh", "Rh", "Rh", "Rh", "Rh", "Rh", "Rh", "Rh", "Rh", "Rh", "Rh", "Rh", "Rh", "Rh", "Rh", "Rh", "Rh", "Rh", "Rh", "Rh", "Rh", "Rh", "Rh", "Rh", "Rh", "Rh", "Rh", "Rh", "Rh", "Rh", "Rh", "Rh", "Rh", "Rh", "Rh", "Rh", "Rh", "Rh", "Rh", "Rh", "Rh", "Rh", "Rh", "Rh", "Rh"], "cell": [[8.060381, -2.686794, 0.0], [2.686794, 8.060381, 0.0], [0.0, 0.0, 19.503282]], "positions": [[8.083359, 2.701958, 15.791338], [2.668111, 2.695696, 15.791338], [2.692072, 5.36479, 15.791338], [8.062528, -2.67476, 15.519738], [8.059397, 0.032864, 15.791338], [9.422802, 4.045449, 17.599945], [4.035563, 4.025347, 17.599945], [6.715907, 1.372307, 17.599945], [1.328668, 1.352205, 17.599945], [1.345544, 4.042224, 17.627482], [0.002148, 0.012033, 0.010569], [8.048191, 0.004111, 0.010569], [8.054606, 2.713164, 0.010569], [2.696864, 2.68449, 0.010569], [2.703279, 5.393543, 0.010569], [1.328668, 1.352205, 1.924476], [1.345544, 4.042224, 1.896938], [9.422802, 4.045449, 1.924476], [4.035563, 4.025347, 1.924476], [6.715907, 1.372307, 1.924476], [2.668111, 2.695696, 3.733082], [2.692072, 5.36479, 3.733082], [5.375735, 2.698827, 4.004682], [8.059397, 0.032864, 3.733082], [8.083359, 2.701958, 3.733082], [2.972624, 6.206444, 13.484723], [7.778846, -0.80879, 13.484723], [7.241705, 2.98251, 13.484723], [9.405925, 1.35543, 13.756323], [3.509765, 2.415144, 13.484723], [7.537876, 1.098317, 11.676117], [1.602657, 2.174174, 11.676117], [9.148812, 3.22348, 11.676117], [3.213594, 4.299337, 11.676117], [5.375735, 2.698827, 11.64858], [9.405925, 1.35543, 9.76221], [3.480039, 2.423431, 9.76221], [2.964337, 6.176718, 9.76221], [7.787133, -0.779064, 9.76221], [7.271431, 2.974223, 9.76221], [3.213594, 4.299337, 7.848304], [8.062528, -2.67476, 7.875841], [7.537876, 1.098317, 7.848304], [1.602657, 2.174174, 7.848304], [9.148812, 3.22348, 7.848304], [7.778846, -0.80879, 6.039697], [7.241705, 2.98251, 6.039697], [9.405925, 1.35543, 5.768097], [3.509765, 2.415144, 6.039697], [2.972624, 6.206444, 6.039697], [2.709772, 0.015165, 15.791338], [8.041698, 5.382489, 15.791338], [5.378866, -0.008797, 15.791338], [5.375735, 2.698827, 15.519738], [5.372603, 5.406451, 15.791338], [4.049214, 1.358655, 17.599945], [6.722357, -1.34824, 17.599945], [4.029113, 6.745894, 17.599945], [6.702255, 4.038999, 17.599945], [4.032338, -1.331364, 17.627482], [5.375735, 2.698827, 0.010569], [5.361397, 5.377698, 0.010569], [2.681018, 0.026371, 0.010569], [8.070451, 5.371283, 0.010569], [5.390072, 0.019956, 0.010569], [6.702255, 4.038999, 1.924476], [4.032338, -1.331364, 1.896938], [4.049214, 1.358655, 1.924476], [6.722357, -1.34824, 1.924476], [4.029113, 6.745894, 1.924476], [8.041698, 5.382489, 3.733082], [5.378866, -0.008797, 3.733082], [8.062528, -2.67476, 4.004682], [5.372603, 5.406451, 3.733082], [2.709772, 0.015165, 3.733082], [5.659418, 0.832857, 13.484723], [5.092052, 4.564797, 13.484723], [1.868117, 0.295716, 13.484723], [4.032338, -1.331364, 13.756323], [8.883352, 5.101938, 13.484723], [4.851082, 6.471904, 11.676117], [6.976245, 4.860968, 11.676117], [3.775225, 0.536686, 11.676117], [5.900388, -1.07425, 11.676117], [8.062528, -2.67476, 11.64858], [4.032338, -1.331364, 9.76221], [8.853626, 5.110225, 9.76221], [5.65113, 0.803131, 9.76221], [5.100339, 4.594523, 9.76221], [1.897844, 0.287429, 9.76221], [5.900388, -1.07425, 7.848304], [5.375735, 2.698827, 7.875841], [4.851082, 6.471904, 7.848304], [6.976245, 4.860968, 7.848304], [3.775225, 0.536686, 7.848304], [5.092052, 4.564797, 6.039697], [1.868117, 0.295716, 6.039697], [4.032338, -1.331364, 5.768097], [8.883352, 5.101938, 6.039697], [5.659418, 0.832857, 6.039697]]}, "relaxed_by_dft_angstrom": {"symbols": ["Rh", "Rh", "Rh", "Rh", "Rh", "Rh", "Rh", "Rh", "Rh", "Rh", "Rh", "Rh", "Rh", "Rh", "Rh", "Rh", "Rh", "Rh", "Rh", "Rh", "Rh", "Rh", "Rh", "Rh", "Rh", "Rh", "Rh", "Rh", "Rh", "Rh", "Rh", "Rh", "Rh", "Rh", "Rh", "Rh", "Rh", "Rh", "Rh", "Rh", "Rh", "Rh", "Rh", "Rh", "Rh", "Rh", "Rh", "Rh", "Rh", "Rh", "Rh", "Rh", "Rh", "Rh", "Rh", "Rh", "Rh", "Rh", "Rh", "Rh", "Rh", "Rh", "Rh", "Rh", "Rh", "Rh", "Rh", "Rh", "Rh", "Rh", "Rh", "Rh", "Rh", "Rh", "Rh", "Rh", "Rh", "Rh", "Rh", "Rh", "Rh", "Rh", "Rh", "Rh", "Rh", "Rh", "Rh", "Rh", "Rh", "Rh", "Rh", "Rh", "Rh", "Rh", "Rh", "Rh", "Rh", "Rh", "Rh", "Rh"], "cell": [[8.060381, -2.686794, 0.0], [2.686794, 8.060381, 0.0], [0.0, 0.0, 19.503282]], "positions": [[8.09272, 2.694908, 15.78222], [2.65875, 2.702746, 15.78222], [2.685023, 5.35543, 15.78222], [8.062528, -2.674761, 15.528626], [8.066447, 0.042224, 15.78222], [9.417969, 4.045945, 17.601695], [4.03606, 4.030181, 17.601695], [6.71541, 1.367473, 17.601695], [1.333501, 1.351709, 17.601695], [1.345544, 4.042224, 17.639641], [0.002147, 0.012033, 0.010569], [8.04953, 7.3e-05, 0.010569], [8.050569, 2.711825, 0.010569], [2.700901, 2.685829, 0.010569], [2.701939, 5.397581, 0.010569], [1.333501, 1.351709, 1.922726], [1.345544, 4.042224, 1.884779], [9.417969, 4.045945, 1.922726], [4.03606, 4.030181, 1.922726], [6.71541, 1.367473, 1.922726], [2.65875, 2.702746, 3.7422], [2.685023, 5.35543, 3.7422], [5.375735, 2.698827, 3.995795], [8.066447, 0.042224, 3.7422], [8.09272, 2.694908, 3.7422], [2.9726, 6.218163, 13.493841], [7.778869, -0.820509, 13.493841], [7.229986, 2.982486, 13.493841], [9.405925, 1.35543, 13.747436], [3.521483, 2.415168, 13.493841], [7.535373, 1.094152, 11.674367], [1.606822, 2.171672, 11.674367], [9.144648, 3.225982, 11.674367], [3.216097, 4.303502, 11.674367], [5.375735, 2.698827, 11.63642], [9.405925, 1.35543, 9.76221], [3.477612, 2.426925, 9.76221], [2.960843, 6.174292, 9.76221], [7.790626, -0.776638, 9.76221], [7.273857, 2.970729, 9.76221], [3.216097, 4.303502, 7.850054], [8.062528, -2.674761, 7.888], [7.535373, 1.094152, 7.850054], [1.606822, 2.171672, 7.850054], [9.144648, 3.225982, 7.850054], [7.778869, -0.820509, 6.030579], [7.229986, 2.982486, 6.030579], [9.405925, 1.35543, 5.776985], [3.521483, 2.415168, 6.030579], [2.9726, 6.218163, 6.030579], [2.719132, 0.008115, 15.78222], [8.032337, 5.389539, 15.78222], [5.371816, -0.018158, 15.78222], [5.375735, 2.698827, 15.528626], [5.379654, 5.415812, 15.78222], [4.044381, 1.359152, 17.601695], [6.722853, -1.343407, 17.601695], [4.028616, 6.741061, 17.601695], [6.707088, 4.038502, 17.601695], [4.032338, -1.331364, 17.639641], [5.375735, 2.698827, 0.010569], [5.362737, 5.373661, 0.010569], [2.676981, 0.025032, 0.010569], [8.074489, 5.372622, 0.010569], [5.388733, 0.023993, 0.010569], [6.707088, 4.038502, 1.922726], [4.032338, -1.331364, 1.884779], [4.044381, 1.359152, 1.922726], [6.722853, -1.343407, 1.922726], [4.028616, 6.741061, 1.922726], [8.032337, 5.389539, 3.7422], [5.371816, -0.018158, 3.7422], [8.062528, -2.674761, 3.995795], [5.379654, 5.415812, 3.7422], [2.719132, 0.008115, 3.7422], [5.659394, 0.844576, 13.493841], [5.092076, 4.553078, 13.493841], [1.856399, 0.295693, 13.493841], [4.032338, -1.331364, 13.747436], [8.895071, 5.101961, 13.493841], [4.84858, 6.46774, 11.674367], [6.98041, 4.858465, 11.674367], [3.77106, 0.539189, 11.674367], [5.90289, -1.070086, 11.674367], [8.062528, -2.674761, 11.63642], [4.032338, -1.331364, 9.76221], [8.8512, 5.113719, 9.76221], [5.647637, 0.800705, 9.76221], [5.103833, 4.596949, 9.76221], [1.90027, 0.283935, 9.76221], [5.90289, -1.070086, 7.850054], [5.375735, 2.698827, 7.888], [4.84858, 6.46774, 7.850054], [6.98041, 4.858465, 7.850054], [3.77106, 0.539189, 7.850054], [5.092076, 4.553078, 6.030579], [1.856399, 0.295693, 6.030579], [4.032338, -1.331364, 5.776985], [8.895071, 5.101961, 6.030579], [5.659394, 0.844576, 6.030579]]}}, {"cell": "Σ5(100) twist boundary with one Os", "site": "in place of one Rh, 0.0 Å from site 3, with like sites only 2.67 Å apart, 12 neighbours at 2.60–2.74 Å and the next at 3.79", "energy_from_the_grain_eV": -0.107, "k_mesh": [4, 4, 2], "energy_eV": -646498.5998382275, "stress_GPa": [[0.74, -0.0044, 0.0438], [-0.0044, 0.7068, -0.0404], [0.0438, -0.0404, -0.1068]], "total_site_moment_bohr_magnetons": 0.0, "start_made_by": "relaxation in the learned potential PET-OMat", "start_angstrom": {"symbols": ["Rh", "Rh", "Rh", "Rh", "Rh", "Rh", "Rh", "Rh", "Rh", "Rh", "Rh", "Rh", "Rh", "Rh", "Rh", "Rh", "Rh", "Os", "Rh", "Rh", "Rh", "Rh", "Rh", "Rh", "Rh", "Rh", "Rh", "Rh", "Rh", "Rh", "Rh", "Rh", "Rh", "Rh", "Rh", "Rh", "Rh", "Rh", "Rh", "Rh", "Rh", "Rh", "Rh", "Rh", "Rh", "Rh", "Rh", "Rh", "Rh", "Rh", "Rh", "Rh", "Rh", "Rh", "Rh", "Rh", "Rh", "Rh", "Rh", "Rh", "Rh", "Rh", "Rh", "Rh", "Rh", "Rh", "Rh", "Rh", "Rh", "Rh", "Rh", "Rh", "Rh", "Rh", "Rh", "Rh", "Rh", "Rh", "Rh", "Rh", "Rh", "Rh", "Rh", "Rh", "Rh", "Rh", "Rh", "Rh", "Rh", "Rh", "Rh", "Rh", "Rh", "Rh", "Rh", "Rh", "Rh", "Rh", "Rh", "Rh"], "cell": [[8.060381, -2.686794, 0.0], [2.686794, 8.060381, 0.0], [0.0, 0.0, 19.503282]], "positions": [[8.095714, 2.691177, 15.788266], [2.662377, 2.697318, 15.786403], [2.690865, 5.351182, 15.785404], [8.064275, -2.675664, 15.535562], [8.070848, 0.039571, 15.787931], [9.423863, 4.043163, 17.598577], [4.047063, 4.02149, 17.601542], [6.715839, 1.358442, 17.601496], [1.341101, 1.352427, 17.603219], [1.350659, 4.039828, 17.646372], [0.000436, -0.001656, 0.022768], [8.054221, -0.003854, 0.018801], [8.068021, 2.718524, 0.029901], [2.705878, 2.68119, 0.016482], [2.698946, 5.40037, 0.026211], [1.343641, 1.341469, 1.924874], [1.346793, 4.054491, 1.886973], [9.422462, 4.031859, 1.952337], [4.038609, 4.019627, 1.928861], [6.713918, 1.3667, 1.925554], [2.657444, 2.690659, 3.744086], [2.68848, 5.344128, 3.750923], [5.37744, 2.702834, 3.998833], [8.072492, 0.033354, 3.738092], [8.091666, 2.675398, 3.743823], [2.969813, 6.228497, 13.498722], [7.775639, -0.810368, 13.497519], [7.227979, 2.993266, 13.500769], [9.404555, 1.363214, 13.751334], [3.519551, 2.427953, 13.495863], [7.532273, 1.105459, 11.678678], [1.604443, 2.18316, 11.679136], [9.142144, 3.237385, 11.678993], [3.212719, 4.315043, 11.678897], [5.373813, 2.711395, 11.640466], [9.402454, 1.368714, 9.766419], [3.474523, 2.439668, 9.766011], [2.957769, 6.187626, 9.766492], [7.787661, -0.763158, 9.766531], [7.27132, 2.982101, 9.765799], [3.211636, 4.316302, 7.854126], [8.059064, -2.659995, 7.891621], [7.531732, 1.106223, 7.852474], [1.603079, 2.18446, 7.852517], [9.140986, 3.23856, 7.853268], [7.775117, -0.81154, 6.031737], [7.225549, 3.000751, 6.035992], [9.400031, 1.364509, 5.780184], [3.519586, 2.429116, 6.035994], [2.968776, 6.232796, 6.036834], [2.72205, 0.001785, 15.785653], [8.035751, 5.385735, 15.78868], [5.375435, -0.023083, 15.78211], [5.378549, 2.69711, 15.532489], [5.384149, 5.411108, 15.788232], [4.047969, 1.354339, 17.607199], [6.727734, -1.347141, 17.609267], [4.032947, 6.735742, 17.609219], [6.714666, 4.033443, 17.610188], [4.031373, -1.331274, 17.641403], [5.382343, 2.693433, 0.014777], [5.366273, 5.369257, 0.018554], [2.681447, 0.017737, 0.017555], [8.088511, 5.3615, 0.022498], [5.395675, 0.017179, 0.016232], [6.729457, 4.041047, 1.92293], [4.045161, -1.334678, 1.888924], [4.048962, 1.351825, 1.927791], [6.735587, -1.373745, 1.930144], [4.010223, 6.732865, 1.932582], [8.036676, 5.380398, 3.740657], [5.381139, -0.02455, 3.748085], [8.056338, -2.686982, 3.969319], [5.38898, 5.413645, 3.741961], [2.727481, -0.000579, 3.746427], [5.656638, 0.855761, 13.496997], [5.090175, 4.564484, 13.496783], [1.854526, 0.307805, 13.501259], [4.033869, -1.322093, 13.7541], [8.893187, 5.112978, 13.496715], [4.845511, 6.479672, 11.679689], [6.978507, 4.869465, 11.679035], [3.768569, 0.551212, 11.678826], [5.899852, -1.05929, 11.678569], [8.060152, -2.662765, 11.64108], [4.028942, -1.318256, 9.768478], [8.848809, 5.125614, 9.766637], [5.643772, 0.813888, 9.766025], [5.101001, 4.610568, 9.767205], [1.897086, 0.296499, 9.767929], [5.899626, -1.056198, 7.853468], [5.373185, 2.713868, 7.892382], [4.843871, 6.481371, 7.855247], [6.978122, 4.874514, 7.855462], [3.76821, 0.554504, 7.856996], [5.08792, 4.566922, 6.034768], [1.853643, 0.308431, 6.033724], [4.020658, -1.312024, 5.795993], [8.890422, 5.117608, 6.035961], [5.655596, 0.858266, 6.032981]]}, "relaxed_by_dft_angstrom": {"symbols": ["Rh", "Rh", "Rh", "Rh", "Rh", "Rh", "Rh", "Rh", "Rh", "Rh", "Rh", "Rh", "Rh", "Rh", "Rh", "Rh", "Rh", "Os", "Rh", "Rh", "Rh", "Rh", "Rh", "Rh", "Rh", "Rh", "Rh", "Rh", "Rh", "Rh", "Rh", "Rh", "Rh", "Rh", "Rh", "Rh", "Rh", "Rh", "Rh", "Rh", "Rh", "Rh", "Rh", "Rh", "Rh", "Rh", "Rh", "Rh", "Rh", "Rh", "Rh", "Rh", "Rh", "Rh", "Rh", "Rh", "Rh", "Rh", "Rh", "Rh", "Rh", "Rh", "Rh", "Rh", "Rh", "Rh", "Rh", "Rh", "Rh", "Rh", "Rh", "Rh", "Rh", "Rh", "Rh", "Rh", "Rh", "Rh", "Rh", "Rh", "Rh", "Rh", "Rh", "Rh", "Rh", "Rh", "Rh", "Rh", "Rh", "Rh", "Rh", "Rh", "Rh", "Rh", "Rh", "Rh", "Rh", "Rh", "Rh", "Rh"], "cell": [[8.060381, -2.686794, 0.0], [2.686794, 8.060381, 0.0], [0.0, 0.0, 19.503282]], "positions": [[8.093885, 2.688302, 15.788318], [2.662624, 2.692734, 15.785321], [2.692669, 5.350376, 15.784105], [8.065738, -2.67583, 15.539667], [8.071063, 0.03578, 15.791575], [9.424827, 4.041409, 17.595387], [4.045853, 4.01963, 17.601715], [6.716143, 1.357427, 17.602043], [1.341095, 1.350526, 17.602835], [1.351437, 4.039654, 17.646404], [-0.000627, -0.005478, 0.027807], [8.05515, -0.005986, 0.01835], [8.069635, 2.718112, 0.03132], [2.705223, 2.677495, 0.015933], [2.697092, 5.399701, 0.026619], [1.342851, 1.346797, 1.927522], [1.346441, 4.054987, 1.888885], [9.427031, 4.028743, 1.956512], [4.042683, 4.015128, 1.929994], [6.713735, 1.360567, 1.926141], [2.661608, 2.69101, 3.745473], [2.688353, 5.348949, 3.749694], [5.378893, 2.701116, 3.992582], [8.072563, 0.031847, 3.739512], [8.091752, 2.678768, 3.73963], [2.968111, 6.230065, 13.499331], [7.775985, -0.807169, 13.498426], [7.228978, 2.995312, 13.500733], [9.404609, 1.366116, 13.749483], [3.518399, 2.432752, 13.494557], [7.531862, 1.107287, 11.678446], [1.60394, 2.184877, 11.678566], [9.14189, 3.239814, 11.677516], [3.212738, 4.317524, 11.677891], [5.373589, 2.713707, 11.641345], [9.40202, 1.370084, 9.765252], [3.473953, 2.440789, 9.765761], [2.957694, 6.188756, 9.765832], [7.787675, -0.760693, 9.766554], [7.270744, 2.98412, 9.765048], [3.211746, 4.31557, 7.853765], [8.057923, -2.657298, 7.890166], [7.531835, 1.110472, 7.850151], [1.601346, 2.184929, 7.851716], [9.141369, 3.241023, 7.852664], [7.77501, -0.809365, 6.031864], [7.226737, 3.004471, 6.033448], [9.402125, 1.364373, 5.784009], [3.518823, 2.428565, 6.036499], [2.96722, 6.230942, 6.038703], [2.722337, -0.000461, 15.786781], [8.036339, 5.383508, 15.78967], [5.377583, -0.021936, 15.781767], [5.378899, 2.697048, 15.533539], [5.384617, 5.407988, 15.791034], [4.048216, 1.35176, 17.607583], [6.726948, -1.350488, 17.611755], [4.03159, 6.734751, 17.610952], [6.716149, 4.031059, 17.613205], [4.032487, -1.332283, 17.639384], [5.38247, 2.691788, 0.015129], [5.364996, 5.367566, 0.017285], [2.680913, 0.014678, 0.017794], [8.09075, 5.357534, 0.025092], [5.396963, 0.014582, 0.015935], [6.729775, 4.038907, 1.92131], [4.040348, -1.334413, 1.891054], [4.048749, 1.348786, 1.926137], [6.735046, -1.376672, 1.930885], [4.010323, 6.730097, 1.93065], [8.037837, 5.375717, 3.739192], [5.379628, -0.023967, 3.748806], [8.051997, -2.694625, 3.960065], [5.388691, 5.4092, 3.741689], [2.72473, 0.000264, 3.747174], [5.655428, 0.857521, 13.497558], [5.089654, 4.569679, 13.497613], [1.857365, 0.310311, 13.502311], [4.035864, -1.319935, 13.750214], [8.891502, 5.115157, 13.496784], [4.844812, 6.482123, 11.679963], [6.977869, 4.871582, 11.678948], [3.768918, 0.55307, 11.677948], [5.90054, -1.056596, 11.677585], [8.059746, -2.660766, 11.642857], [4.028722, -1.317259, 9.767372], [8.849065, 5.127691, 9.76676], [5.643651, 0.815896, 9.765351], [5.100431, 4.611358, 9.766807], [1.89604, 0.297628, 9.767518], [5.900111, -1.055256, 7.85421], [5.372775, 2.714632, 7.889282], [4.842749, 6.483236, 7.856117], [6.976245, 4.876373, 7.856695], [3.768331, 0.555829, 7.857442], [5.086831, 4.570541, 6.034653], [1.855698, 0.305788, 6.0334], [4.023924, -1.312896, 5.796318], [8.888373, 5.121271, 6.038148], [5.654927, 0.857931, 6.03206]]}}, {"cell": "Σ5(100) twist boundary with one Os", "site": "in place of one Rh, 0.0 Å from site 4, 12 neighbours at 2.66–2.67 Å and the next at 3.80", "energy_from_the_grain_eV": 0.047, "k_mesh": [4, 4, 2], "energy_eV": -646498.445969895, "stress_GPa": [[0.7583, 0.0, -0.0], [0.0, 0.7583, -0.0], [-0.0, -0.0, -0.2401]], "total_site_moment_bohr_magnetons": 0.0, "start_made_by": "relaxation in the learned potential PET-OMat", "start_angstrom": {"symbols": ["Rh", "Rh", "Rh", "Rh", "Rh", "Rh", "Rh", "Rh", "Rh", "Rh", "Rh", "Rh", "Rh", "Rh", "Rh", "Rh", "Rh", "Rh", "Rh", "Rh", "Rh", "Rh", "Rh", "Rh", "Rh", "Rh", "Rh", "Rh", "Rh", "Rh", "Rh", "Rh", "Rh", "Rh", "Rh", "Rh", "Rh", "Rh", "Rh", "Rh", "Rh", "Rh", "Rh", "Rh", "Rh", "Rh", "Rh", "Rh", "Rh", "Rh", "Rh", "Rh", "Rh", "Rh", "Rh", "Rh", "Rh", "Rh", "Rh", "Rh", "Os", "Rh", "Rh", "Rh", "Rh", "Rh", "Rh", "Rh", "Rh", "Rh", "Rh", "Rh", "Rh", "Rh", "Rh", "Rh", "Rh", "Rh", "Rh", "Rh", "Rh", "Rh", "Rh", "Rh", "Rh", "Rh", "Rh", "Rh", "Rh", "Rh", "Rh", "Rh", "Rh", "Rh", "Rh", "Rh", "Rh", "Rh", "Rh", "Rh"], "cell": [[8.060381, -2.686794, 0.0], [2.686794, 8.060381, 0.0], [0.0, 0.0, 19.503282]], "positions": [[8.089757, 2.698056, 15.789681], [2.663147, 2.706535, 15.789681], [2.678569, 5.364541, 15.782769], [8.063245, -2.671292, 15.531453], [8.074335, 0.040051, 15.782769], [9.417926, 4.047578, 17.606257], [4.046284, 4.025467, 17.615373], [6.706621, 1.379124, 17.615373], [1.334979, 1.357014, 17.606257], [1.346261, 4.045693, 17.645374], [0.002864, 0.015502, 0.015311], [8.043705, 0.000476, 0.015311], [8.037932, 2.709781, 0.015311], [2.714972, 2.694811, 0.015311], [2.709198, 5.404115, 0.015311], [1.334979, 1.357014, 1.927649], [1.346261, 4.045693, 1.88853], [9.417926, 4.047578, 1.927649], [4.046284, 4.025467, 1.918532], [6.706621, 1.379124, 1.918532], [2.663147, 2.706535, 3.744223], [2.678569, 5.364541, 3.751135], [5.376452, 2.702296, 4.011906], [8.074335, 0.040051, 3.751135], [8.089757, 2.698056, 3.744223], [2.974372, 6.221781, 13.495801], [7.778531, -0.817189, 13.495801], [7.231983, 2.98652, 13.499361], [9.406642, 1.358899, 13.752481], [3.520919, 2.418072, 13.499361], [7.536211, 1.0982, 11.678824], [1.607922, 2.174786, 11.67857], [9.144982, 3.229806, 11.67857], [3.216694, 4.306392, 11.678824], [5.376452, 2.702296, 11.642067], [9.406642, 1.358899, 9.766952], [3.478797, 2.430511, 9.766952], [2.961989, 6.177089, 9.766952], [7.790914, -0.772498, 9.766952], [7.274106, 2.97408, 9.766952], [3.216694, 4.306392, 7.855082], [8.063245, -2.671292, 7.89501], [7.536211, 1.0982, 7.855082], [1.607922, 2.174786, 7.855335], [9.144982, 3.229806, 7.855335], [7.778531, -0.817189, 6.038104], [7.231983, 2.98652, 6.034543], [9.406642, 1.358899, 5.781424], [3.520919, 2.418072, 6.034543], [2.974372, 6.221781, 6.038104], [2.714207, 0.004413, 15.782769], [8.038696, 5.400179, 15.782769], [5.372212, -0.011009, 15.789681], [5.376452, 2.702296, 15.522], [5.380692, 5.415601, 15.789681], [4.05328, 1.372127, 17.615373], [6.721734, -1.339177, 17.606257], [4.031169, 6.743769, 17.606257], [6.699622, 4.032464, 17.615373], [4.033055, -1.327895, 17.645374], [5.376452, 2.702296, 0.015311], [5.368967, 5.363775, 0.015311], [2.674633, 0.035043, 0.015311], [8.078271, 5.369549, 0.015311], [5.383937, 0.040816, 0.015311], [6.699622, 4.032464, 1.918532], [4.033055, -1.327895, 1.88853], [4.05328, 1.372127, 1.918532], [6.721734, -1.339177, 1.927649], [4.031169, 6.743769, 1.927649], [8.038696, 5.400179, 3.751135], [5.372212, -0.011009, 3.744223], [8.063245, -2.671292, 4.002452], [5.380692, 5.415601, 3.744223], [2.714207, 0.004413, 3.751135], [5.660676, 0.846764, 13.499361], [5.092229, 4.557827, 13.499361], [1.856968, 0.300217, 13.495801], [4.033055, -1.327895, 13.752481], [8.895937, 5.104374, 13.495801], [4.848942, 6.470825, 11.67857], [6.980548, 4.862054, 11.678824], [3.772356, 0.542538, 11.678824], [5.903962, -1.066234, 11.67857], [8.063245, -2.671292, 11.638894], [4.033055, -1.327895, 9.766952], [8.851246, 5.116759, 9.766952], [5.648237, 0.804642, 9.766952], [5.104668, 4.59995, 9.766952], [1.901658, 0.287832, 9.766952], [5.903962, -1.066234, 7.855335], [5.376452, 2.702296, 7.891838], [4.848942, 6.470825, 7.855335], [6.980548, 4.862054, 7.855082], [3.772356, 0.542538, 7.855082], [5.092229, 4.557827, 6.034543], [1.856968, 0.300217, 6.038104], [4.033055, -1.327895, 5.781424], [8.895937, 5.104374, 6.038104], [5.660676, 0.846764, 6.034543]]}, "relaxed_by_dft_angstrom": {"symbols": ["Rh", "Rh", "Rh", "Rh", "Rh", "Rh", "Rh", "Rh", "Rh", "Rh", "Rh", "Rh", "Rh", "Rh", "Rh", "Rh", "Rh", "Rh", "Rh", "Rh", "Rh", "Rh", "Rh", "Rh", "Rh", "Rh", "Rh", "Rh", "Rh", "Rh", "Rh", "Rh", "Rh", "Rh", "Rh", "Rh", "Rh", "Rh", "Rh", "Rh", "Rh", "Rh", "Rh", "Rh", "Rh", "Rh", "Rh", "Rh", "Rh", "Rh", "Rh", "Rh", "Rh", "Rh", "Rh", "Rh", "Rh", "Rh", "Rh", "Rh", "Os", "Rh", "Rh", "Rh", "Rh", "Rh", "Rh", "Rh", "Rh", "Rh", "Rh", "Rh", "Rh", "Rh", "Rh", "Rh", "Rh", "Rh", "Rh", "Rh", "Rh", "Rh", "Rh", "Rh", "Rh", "Rh", "Rh", "Rh", "Rh", "Rh", "Rh", "Rh", "Rh", "Rh", "Rh", "Rh", "Rh", "Rh", "Rh", "Rh"], "cell": [[8.060381, -2.686794, 0.0], [2.686794, 8.060381, 0.0], [0.0, 0.0, 19.503282]], "positions": [[8.089612, 2.698364, 15.790766], [2.663292, 2.706227, 15.790766], [2.678413, 5.3651, 15.78224], [8.063245, -2.671292, 15.534254], [8.074491, 0.039491, 15.78224], [9.418674, 4.046687, 17.607016], [4.048472, 4.023871, 17.617541], [6.704431, 1.380721, 17.617541], [1.33423, 1.357904, 17.607016], [1.346261, 4.045693, 17.645216], [0.002864, 0.015502, 0.015311], [8.046182, -0.000606, 0.015311], [8.036407, 2.708402, 0.015311], [2.716496, 2.696189, 0.015311], [2.706722, 5.405198, 0.015311], [1.33423, 1.357904, 1.926889], [1.346261, 4.045693, 1.888688], [9.418674, 4.046687, 1.926889], [4.048472, 4.023871, 1.916364], [6.704431, 1.380721, 1.916364], [2.663292, 2.706227, 3.743138], [2.678413, 5.3651, 3.751665], [5.376452, 2.702296, 4.010343], [8.074491, 0.039491, 3.751665], [8.089612, 2.698364, 3.743138], [2.974601, 6.220874, 13.495454], [7.778303, -0.816282, 13.495454], [7.23326, 2.986039, 13.499552], [9.406642, 1.358899, 13.747832], [3.519643, 2.418552, 13.499552], [7.536066, 1.098446, 11.67898], [1.607766, 2.174106, 11.678985], [9.145138, 3.230485, 11.678985], [3.216838, 4.306146, 11.67898], [5.376452, 2.702296, 11.642606], [9.406642, 1.358899, 9.766952], [3.479079, 2.430287, 9.766952], [2.962514, 6.176943, 9.766952], [7.790389, -0.772351, 9.766952], [7.273825, 2.974305, 9.766952], [3.216838, 4.306146, 7.854924], [8.063245, -2.671292, 7.894992], [7.536066, 1.098446, 7.854924], [1.607766, 2.174106, 7.85492], [9.145138, 3.230485, 7.85492], [7.778303, -0.816282, 6.038451], [7.23326, 2.986039, 6.034353], [9.406642, 1.358899, 5.786072], [3.519643, 2.418552, 6.034353], [2.974601, 6.220874, 6.038451], [2.713647, 0.004256, 15.78224], [8.039257, 5.400335, 15.78224], [5.37252, -0.010864, 15.790766], [5.376452, 2.702296, 15.523562], [5.380383, 5.415456, 15.790766], [4.054877, 1.374316, 17.617541], [6.720843, -1.339926, 17.607016], [4.03206, 6.744518, 17.607016], [6.698027, 4.030275, 17.617541], [4.033055, -1.327895, 17.645216], [5.376452, 2.702296, 0.015311], [5.370345, 5.362251, 0.015311], [2.67355, 0.032566, 0.015311], [8.079354, 5.372026, 0.015311], [5.382559, 0.04234, 0.015311], [6.698027, 4.030275, 1.916364], [4.033055, -1.327895, 1.888688], [4.054877, 1.374316, 1.916364], [6.720843, -1.339926, 1.926889], [4.03206, 6.744518, 1.926889], [8.039257, 5.400335, 3.751665], [5.37252, -0.010864, 3.743138], [8.063245, -2.671292, 3.999651], [5.380383, 5.415456, 3.743138], [2.713647, 0.004256, 3.751665], [5.660195, 0.845487, 13.499552], [5.092709, 4.559104, 13.499552], [1.857874, 0.300445, 13.495454], [4.033055, -1.327895, 13.747832], [8.89503, 5.104146, 13.495454], [4.848262, 6.470982, 11.678985], [6.980302, 4.86191, 11.67898], [3.772602, 0.542682, 11.67898], [5.904642, -1.06639, 11.678985], [8.063245, -2.671292, 11.638913], [4.033055, -1.327895, 9.766952], [8.851099, 5.116233, 9.766952], [5.648461, 0.804923, 9.766952], [5.104443, 4.599669, 9.766952], [1.901805, 0.288358, 9.766952], [5.904642, -1.06639, 7.85492], [5.376452, 2.702296, 7.891299], [4.848262, 6.470982, 7.85492], [6.980302, 4.86191, 7.854924], [3.772602, 0.542682, 7.854924], [5.092709, 4.559104, 6.034353], [1.857874, 0.300445, 6.038451], [4.033055, -1.327895, 5.786072], [8.89503, 5.104146, 6.038451], [5.660195, 0.845487, 6.034353]]}}, {"cell": "Σ5(100) twist boundary with one Os", "site": "in place of one Rh, 0.1 Å from site 1, with like sites only 2.46 Å apart, 10 neighbours at 2.45–2.80 Å and the next at 3.51", "energy_from_the_grain_eV": 0.062, "k_mesh": [4, 4, 2], "energy_eV": -646498.4310824758, "stress_GPa": [[0.7419, -0.0377, -0.2165], [-0.0377, 0.6977, -0.0995], [-0.2165, -0.0995, -0.226]], "total_site_moment_bohr_magnetons": 0.0, "start_made_by": "relaxation in the learned potential PET-OMat", "start_angstrom": {"symbols": ["Rh", "Rh", "Rh", "Rh", "Rh", "Rh", "Rh", "Rh", "Rh", "Rh", "Rh", "Rh", "Rh", "Rh", "Rh", "Rh", "Rh", "Rh", "Rh", "Rh", "Rh", "Rh", "Rh", "Rh", "Rh", "Rh", "Rh", "Rh", "Rh", "Rh", "Rh", "Rh", "Rh", "Rh", "Rh", "Rh", "Rh", "Rh", "Rh", "Rh", "Rh", "Rh", "Rh", "Rh", "Rh", "Rh", "Rh", "Rh", "Rh", "Rh", "Rh", "Rh", "Rh", "Rh", "Rh", "Rh", "Rh", "Rh", "Rh", "Rh", "Rh", "Rh", "Rh", "Rh", "Rh", "Rh", "Rh", "Rh", "Rh", "Rh", "Rh", "Rh", "Rh", "Rh", "Os", "Rh", "Rh", "Rh", "Rh", "Rh", "Rh", "Rh", "Rh", "Rh", "Rh", "Rh", "Rh", "Rh", "Rh", "Rh", "Rh", "Rh", "Rh", "Rh", "Rh", "Rh", "Rh", "Rh", "Rh", "Rh"], "cell": [[8.060381, -2.686794, 0.0], [2.686794, 8.060381, 0.0], [0.0, 0.0, 19.503282]], "positions": [[8.089146, 2.694727, 15.784992], [2.655057, 2.701491, 15.783369], [2.678724, 5.357116, 15.786202], [8.058339, -2.673695, 15.533433], [8.061126, 0.042344, 15.787058], [9.415573, 4.043701, 17.605142], [4.031451, 4.029883, 17.605584], [6.706856, 1.370105, 17.603007], [1.327436, 1.351288, 17.606578], [1.336391, 4.037555, 17.639571], [-0.004811, 0.011012, 0.015518], [8.036054, 0.007426, 0.008133], [8.045708, 2.71001, 0.017405], [2.69495, 2.687494, 0.014182], [2.691275, 5.386773, 0.006933], [1.328751, 1.345631, 1.9379], [1.343306, 4.03748, 1.892116], [9.412537, 4.043988, 1.925253], [4.028914, 4.029591, 1.932316], [6.703642, 1.365243, 1.931398], [2.649724, 2.68052, 3.75933], [2.675554, 5.359735, 3.75337], [5.3708, 2.690391, 4.006504], [8.059763, 0.047937, 3.754263], [8.086625, 2.694604, 3.74181], [2.979029, 6.224836, 13.499953], [7.784048, -0.813796, 13.496459], [7.234391, 2.990226, 13.497503], [9.408988, 1.360451, 13.751341], [3.526255, 2.423312, 13.496827], [7.540364, 1.101527, 11.67938], [1.61208, 2.178635, 11.678327], [9.152517, 3.23195, 11.679604], [3.222393, 4.31022, 11.679646], [5.381723, 2.706755, 11.640808], [9.413149, 1.365752, 9.769195], [3.484175, 2.433764, 9.767257], [2.968059, 6.184226, 9.766575], [7.798165, -0.769993, 9.766234], [7.282638, 2.977456, 9.76978], [3.224895, 4.312428, 7.859977], [8.069643, -2.666942, 7.888282], [7.544787, 1.100708, 7.856753], [1.614969, 2.181838, 7.857426], [9.15276, 3.235948, 7.854022], [7.786984, -0.810467, 6.040536], [7.237354, 2.990923, 6.035171], [9.417108, 1.361204, 5.782083], [3.539241, 2.427551, 6.046246], [2.979955, 6.220581, 6.038322], [2.714793, 0.006719, 15.788519], [8.026471, 5.387748, 15.786372], [5.366573, -0.019924, 15.784504], [5.373567, 2.696928, 15.533969], [5.373548, 5.415758, 15.785523], [4.039754, 1.360071, 17.607148], [6.717588, -1.343436, 17.607853], [4.022436, 6.739334, 17.608039], [6.704957, 4.04071, 17.603544], [4.027389, -1.332688, 17.645758], [5.373424, 2.706379, 0.008123], [5.355755, 5.371472, 0.015698], [2.669859, 0.025772, -0.00143], [8.07575, 5.366148, 0.008578], [5.382197, 0.025054, 0.015033], [6.698241, 4.036642, 1.927123], [4.019571, -1.329661, 1.892843], [4.022663, 1.348044, 1.941343], [6.713817, -1.34007, 1.927003], [4.030562, 6.756994, 1.942978], [8.027099, 5.383284, 3.747021], [5.338306, -0.020492, 3.755515], [8.102283, -2.662597, 4.001371], [5.369432, 5.436845, 3.75771], [2.706318, -0.001542, 3.714278], [5.663824, 0.850562, 13.498569], [5.098383, 4.5593, 13.495691], [1.861093, 0.304327, 13.499364], [4.03508, -1.326732, 13.752739], [8.900274, 5.109419, 13.498673], [4.85427, 6.475465, 11.679317], [6.988525, 4.866134, 11.677742], [3.77684, 0.546286, 11.679382], [5.908624, -1.063707, 11.679803], [8.069016, -2.667827, 11.641657], [4.039246, -1.322168, 9.765784], [8.858031, 5.121603, 9.768257], [5.65575, 0.806808, 9.769161], [5.111825, 4.605424, 9.768134], [1.906497, 0.290955, 9.765228], [5.910156, -1.06453, 7.852441], [5.388193, 2.705331, 7.900193], [4.857321, 6.476067, 7.85593], [6.990867, 4.865338, 7.856422], [3.777055, 0.547004, 7.859938], [5.100905, 4.555127, 6.043163], [1.888152, 0.303459, 6.005225], [4.028424, -1.319917, 5.76401], [8.90274, 5.112946, 6.02952], [5.669974, 0.85247, 6.039001]]}, "relaxed_by_dft_angstrom": {"symbols": ["Rh", "Rh", "Rh", "Rh", "Rh", "Rh", "Rh", "Rh", "Rh", "Rh", "Rh", "Rh", "Rh", "Rh", "Rh", "Rh", "Rh", "Rh", "Rh", "Rh", "Rh", "Rh", "Rh", "Rh", "Rh", "Rh", "Rh", "Rh", "Rh", "Rh", "Rh", "Rh", "Rh", "Rh", "Rh", "Rh", "Rh", "Rh", "Rh", "Rh", "Rh", "Rh", "Rh", "Rh", "Rh", "Rh", "Rh", "Rh", "Rh", "Rh", "Rh", "Rh", "Rh", "Rh", "Rh", "Rh", "Rh", "Rh", "Rh", "Rh", "Rh", "Rh", "Rh", "Rh", "Rh", "Rh", "Rh", "Rh", "Rh", "Rh", "Rh", "Rh", "Rh", "Rh", "Os", "Rh", "Rh", "Rh", "Rh", "Rh", "Rh", "Rh", "Rh", "Rh", "Rh", "Rh", "Rh", "Rh", "Rh", "Rh", "Rh", "Rh", "Rh", "Rh", "Rh", "Rh", "Rh", "Rh", "Rh", "Rh"], "cell": [[8.060381, -2.686794, 0.0], [2.686794, 8.060381, 0.0], [0.0, 0.0, 19.503282]], "positions": [[8.08248, 2.694972, 15.785359], [2.651181, 2.698714, 15.78195], [2.674271, 5.357193, 15.788183], [8.05543, -2.673678, 15.537102], [8.052795, 0.040577, 15.788243], [9.412815, 4.041222, 17.602936], [4.025344, 4.028052, 17.605849], [6.699546, 1.370368, 17.602036], [1.322037, 1.349465, 17.607012], [1.327277, 4.033129, 17.635346], [-0.011403, 0.008059, 0.013606], [8.029964, 0.006061, 0.007457], [8.041535, 2.707257, 0.01759], [2.687864, 2.685793, 0.014455], [2.684657, 5.382553, 0.006014], [1.321357, 1.342913, 1.938287], [1.337613, 4.031398, 1.894884], [9.407307, 4.04022, 1.926119], [4.023171, 4.025944, 1.932693], [6.697453, 1.365671, 1.930201], [2.645231, 2.669209, 3.765897], [2.668555, 5.353852, 3.754851], [5.367658, 2.687978, 4.000302], [8.048601, 0.044532, 3.7552], [8.080215, 2.692592, 3.741974], [2.983323, 6.224469, 13.502662], [7.789833, -0.811236, 13.494975], [7.240997, 2.991662, 13.495518], [9.412171, 1.361693, 13.747281], [3.530226, 2.425997, 13.497459], [7.545779, 1.102861, 11.680139], [1.61695, 2.180142, 11.678555], [9.157807, 3.232952, 11.678771], [3.228281, 4.31232, 11.678651], [5.386954, 2.707985, 11.64184], [9.419161, 1.367358, 9.768969], [3.490055, 2.434212, 9.767885], [2.972927, 6.186979, 9.766165], [7.804286, -0.768775, 9.76564], [7.288664, 2.979886, 9.769608], [3.232767, 4.315607, 7.862299], [8.078156, -2.664474, 7.884795], [7.550559, 1.103506, 7.856725], [1.61921, 2.184165, 7.858426], [9.159033, 3.238376, 7.852964], [7.79563, -0.80768, 6.043201], [7.244295, 2.994695, 6.037072], [9.420923, 1.361022, 5.787385], [3.545756, 2.437818, 6.052267], [2.9877, 6.221257, 6.036751], [2.708194, 0.005527, 15.790712], [8.023491, 5.387724, 15.785805], [5.360916, -0.018923, 15.785984], [5.370185, 2.697545, 15.540921], [5.368632, 5.415682, 15.785799], [4.033349, 1.359376, 17.609333], [6.711914, -1.34508, 17.608181], [4.018752, 6.737419, 17.610773], [6.701587, 4.042553, 17.602647], [4.022493, -1.333177, 17.647164], [5.367998, 2.704528, 0.007747], [5.350003, 5.367374, 0.015601], [2.666286, 0.023951, 0.002773], [8.070957, 5.361944, 0.00902], [5.377722, 0.023387, 0.015454], [6.694285, 4.036388, 1.927442], [4.013456, -1.331909, 1.896943], [4.017753, 1.346355, 1.947393], [6.707446, -1.342091, 1.923352], [4.020175, 6.751409, 1.941431], [8.018354, 5.382915, 3.752321], [5.329867, -0.020078, 3.755136], [8.099225, -2.668807, 3.999612], [5.360727, 5.435826, 3.759823], [2.685002, -0.010722, 3.691759], [5.669357, 0.850908, 13.500801], [5.10438, 4.561298, 13.494489], [1.867441, 0.30536, 13.499402], [4.038967, -1.326344, 13.748775], [8.904109, 5.111389, 13.49951], [4.858824, 6.47732, 11.678665], [6.992993, 4.868229, 11.676519], [3.781737, 0.547696, 11.679865], [5.913994, -1.061681, 11.67889], [8.0737, -2.666906, 11.64323], [4.045403, -1.319489, 9.765483], [8.864635, 5.12337, 9.76658], [5.661691, 0.808454, 9.769256], [5.116746, 4.607247, 9.767722], [1.911508, 0.292829, 9.765384], [5.917807, -1.06358, 7.85314], [5.395455, 2.707759, 7.900557], [4.863957, 6.482917, 7.851889], [6.995046, 4.869702, 7.856276], [3.784159, 0.55061, 7.857469], [5.107815, 4.558282, 6.0458], [1.907448, 0.307429, 5.992798], [4.032063, -1.315943, 5.768449], [8.910013, 5.116448, 6.028376], [5.679563, 0.854815, 6.036832]]}}], "run_times": ["r²SCAN equation of state in the DFT code (1 atoms): 7 s on 16 vCPUs (AMD EPYC).", "vibrations with the learned potential PET-OMat (108 atoms): 112 s on 16 vCPUs (AMD EPYC).", "search for sites, and vibrations, with the learned potential PET-OMat, 4 runs (88 to 108 atoms): 72 to 177 s each on 16 vCPUs (Intel Xeon).", "r²SCAN relaxation, 14 runs (88 to 108 atoms): 40 to 640 s each on 16 vCPUs (AMD EPYC).", "search for the boundary's structure with the learned potential PET-OMat, 3 runs (88 to 100 atoms): 59 to 96 s each on 16 vCPUs (AMD EPYC)."]}